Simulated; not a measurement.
{"material": "Ta in Au at 700 K", "family": "solutes at the grain boundaries of liners, plugs and other chip metals", "design": {"metal": "Au", "solute": "Ta", "kelvin": 700}, "subject": "A solute's segregation to high-angle grain boundaries of a metal", "method": "The DFT code: r²SCAN with PAW at 420 eV and Gaussian smearing of 0.2 eV, extrapolated to none, with spin where the host is Co, and a starting spin on solutes that may keep one. One solute lies in a crystal of 96 to 128 atoms, or at one of three high-angle boundaries in a periodic bicrystal of 80 to 112. The learned potential PET-OMat (or PET-MAD, for Ti, and for O and F in Co, Mo and W) picks up to four sites at each, and DFT relaxes them. The boundaries' widths, the harmonic vibrations and the thermal expansion come from such a potential. White and Coghlan's isotherm combines the sites. Each energy is corrected, from DFT's stress, for the strain that the cell would release if the grain could swell or the boundary widen. The boundary's stiffness is the potential's.", "check_against_measurements": {"summary": "No usable free energy of one solute was found measured in any of these metals, so the checks are on others. On fourteen pairs in Cu, Ni, Al, Pt and Nb, the change between two solutes was 0.28 eV off, against 0.46 for predicting no change, and on ten in Fe it was 0.55 against 0.35, mostly since P and S were 1.1 and 0.7 eV too strong, with nearly every large change in the right direction. The measured values were about 0.6 of ours, so the error grows with the strength. Four pairs in hcp metals were checked, which is too few for a verdict. Ca and Y in Mg (−0.37 and −0.25 eV) were near the −0.32 and −0.27 that we derived from single boundaries' profiles (Mouhib 2024, whose own value from the peak is about −0.16, and Robson 2016). Co and Cr in Zr were too strong by 1.2 and 0.5 eV, against tracer diffusion's −0.07 and 0 (Corvalán Moya 2007), and the cause is unchecked. In an as-grown Ru film, which needn't be at equilibrium, one impurity that segregates in our calculation wasn't enriched at the boundaries (Wang and co-workers). Nothing checks the deepest site or the added volume, and the clean boundaries' energies, which the reports print, failed a check against hot metals, by threefold in W and Mo.", "properties": {"free energy of segregation to the boundaries": {"bar": "unchecked", "least_change_taken_as_resolved": "0.7 eV"}}, "failed": {"a clean boundary's energy": "an error in a change of 0.60 in the logarithm, against a bar of 0.30 and 0.50 for predicting no change"}}, "limits": "Three ordered boundaries stand for a polycrystal's. The sites fill independently, so solutes neither attract nor repel one another, beyond their own images 5 to 10 Å away. Whether the solute would dissolve or precipitate isn't tested. A site is set aside if the boundary rebuilds around it and stays so without the solute. In the small cell one grain can slide about 1 Å towards a solute. Such sites are kept, and their number is rough. A solute with no preference comes out near −0.05 eV, since the sites that are counted can make several monolayers. The boundaries in Ti, hcp Co and Au include twins or other boundaries of low energy, since some that are more general rebuild in the potential. r²SCAN in the DFT code gives hcp Co a fault of −75 mJ/m², against a measured 27 (Korner 1983), and magnetises Pd, which is held nonmagnetic here. The causes are unchecked. A solute with spin starts from one state in each cell, and no lower one is sought. In test cells of non-magnetic metals, of which only Cu's had a grain boundary, other starts lowered none by more than 0.13 eV, except Co in Au (0.7 eV). At the twist boundaries of Ti and hcp Co, the k-mesh lacks some of the cell's symmetry along its long axis, which the DFT code may warn of. The effect wasn't measured.", "values": [{"property": "volume that one dissolved atom adds", "value": 0.408, "unit": "Å³"}, {"property": "free energy of segregation to the boundaries", "value": -0.162, "unit": "eV"}, {"property": "segregation energy at the deepest site that was calculated", "value": -0.235, "unit": "eV"}], "free_energy_of_segregation_eV_by_kelvin": {"400": -0.173, "500": -0.165, "600": -0.162, "700": -0.162, "800": -0.166, "900": -0.171}, "report": "Au is fcc here, with a = 4.124 Å and a bulk modulus of 153 GPa.\nIn the grain, Ta (in place of one Au, 12 neighbours at 2.86 Å and the next at 4.18) changes the volume by +0.41 Å³, or +2% of one Au atom's. The learned potential PET-OMat relaxed that cell, and r²SCAN's forces on it were too small to ask for a further step.\nThe energy to move one Ta from the grain to each site, without vibrations, so that a negative one attracts it. The learned potential PET-OMat picked and first relaxed these sites, and r²SCAN in the DFT code relaxed them further wherever its forces asked for that. A site's number names a place in that clean boundary, and is the same for every solute in this metal. Its count can take in other sites that are nearly alike.\n  Σ9(221) tilt, clean 0.28 J/m² at 0 K:\n    +0.02 eV, counted as 15.7 sites/nm² (in place of one Au, 0.0 Å from site 8, with like sites only 2.91 Å apart, 12 neighbours at 2.84–2.99 Å and the next at 4.07)\n    +0.08 eV, counted as 7.8 sites/nm² (in place of one Au, 0.1 Å from site 4, with like sites only 2.92 Å apart, 11 neighbours at 2.79–2.91 Å and the next at 3.77)\n    +0.10 eV, counted as 7.8 sites/nm² (in place of one Au, 0.1 Å from site 6, with like sites only 2.92 Å apart, 11 neighbours at 2.79–2.89 Å and the next at 4.16)\n  Σ11(113) tilt, clean 0.12 J/m² at 0 K:\n    -0.13 eV, counted as 14.2 sites/nm² (in place of one Au, 0.0 Å from site 2, with like sites only 2.92 Å apart, 12 neighbours at 2.82–2.94 Å and the next at 4.14)\n    -0.05 eV, counted as 7.1 sites/nm² (in place of one Au, 0.0 Å from site 4, with like sites only 2.86 Å apart, 12 neighbours at 2.84–2.92 Å and the next at 4.08)\n    +0.08 eV, counted as 7.1 sites/nm² (in place of one Au, 0.0 Å from site 3, with like sites only 2.92 Å apart, 12 neighbours at 2.86–2.93 Å and the next at 4.19)\n  Σ5(100) twist, clean 0.32 J/m² at 0 K:\n    -0.24 eV, counted as 18.8 sites/nm² (in place of one Au, 0.1 Å from site 4, with like sites only 2.85 Å apart, 12 neighbours at 2.81–2.99 Å and the next at 4.12)\n    -0.08 eV, counted as 4.7 sites/nm² (in place of one Au, 0.1 Å from site 5, 12 neighbours at 2.84–2.89 Å and the next at 4.16)\n    +0.06 eV, counted as 18.8 sites/nm² (in place of one Au, 0.1 Å from site 1, with like sites only 2.70 Å apart, 10 neighbours at 2.63–2.89 Å and the next at 3.86)\nTo the three boundaries together, at 700 K and a quarter of a monolayer, the free energy of segregation is -0.16 eV. It would be -0.19 without the vibrations and thermal expansion, which are the learned potential's, on the structures that it relaxed.", "cells": [{"cell": "clean grain", "dft_version": "0.2.0", "k_mesh": [6, 6, 6], "energy_eV": -1421658.4147126144, "stress_GPa": [[-0.0061, 0.0, 0.0], [0.0, -0.0061, 0.0], [0.0, 0.0, -0.0061]], "total_site_moment_bohr_magnetons": 0.0, "start_made_by": "the ideal lattice", "start_angstrom": {"symbols": ["Au", "Au", "Au", "Au", "Au", "Au", "Au", "Au", "Au", "Au", "Au", "Au", "Au", "Au", "Au", "Au", "Au", "Au", "Au", "Au", "Au", "Au", "Au", "Au", "Au", "Au", "Au", "Au", "Au", "Au", "Au", "Au", "Au", "Au", "Au", "Au", "Au", "Au", "Au", "Au", "Au", "Au", "Au", "Au", "Au", "Au", "Au", "Au", "Au", "Au", "Au", "Au", "Au", "Au", "Au", "Au", "Au", "Au", "Au", "Au", "Au", "Au", "Au", "Au", "Au", "Au", "Au", "Au", "Au", "Au", "Au", "Au", "Au", "Au", "Au", "Au", "Au", "Au", "Au", "Au", "Au", "Au", "Au", "Au", "Au", "Au", "Au", "Au", "Au", "Au", "Au", "Au", "Au", "Au", "Au", "Au", "Au", "Au", "Au", "Au", "Au", "Au", "Au", "Au", "Au", "Au", "Au", "Au"], "cell": [[12.3729, 0.0, 0.0], [0.0, 12.3729, 0.0], [0.0, 0.0, 12.3729]], "positions": [[0.0, 0.0, 0.0], [0.0, 2.06215, 2.06215], [2.06215, 0.0, 2.06215], [2.06215, 2.06215, 0.0], [0.0, 0.0, 4.1243], [0.0, 2.06215, 6.18645], [2.06215, 0.0, 6.18645], [2.06215, 2.06215, 4.1243], [0.0, 0.0, 8.2486], [0.0, 2.06215, 10.31075], [2.06215, 0.0, 10.31075], [2.06215, 2.06215, 8.2486], [0.0, 4.1243, 0.0], [0.0, 6.18645, 2.06215], [2.06215, 4.1243, 2.06215], [2.06215, 6.18645, 0.0], [0.0, 4.1243, 4.1243], [0.0, 6.18645, 6.18645], [2.06215, 4.1243, 6.18645], [2.06215, 6.18645, 4.1243], [0.0, 4.1243, 8.2486], [0.0, 6.18645, 10.31075], [2.06215, 4.1243, 10.31075], [2.06215, 6.18645, 8.2486], [0.0, 8.2486, 0.0], [0.0, 10.31075, 2.06215], [2.06215, 8.2486, 2.06215], [2.06215, 10.31075, 0.0], [0.0, 8.2486, 4.1243], [0.0, 10.31075, 6.18645], [2.06215, 8.2486, 6.18645], [2.06215, 10.31075, 4.1243], [0.0, 8.2486, 8.2486], [0.0, 10.31075, 10.31075], [2.06215, 8.2486, 10.31075], [2.06215, 10.31075, 8.2486], [4.1243, 0.0, 0.0], [4.1243, 2.06215, 2.06215], [6.18645, 0.0, 2.06215], [6.18645, 2.06215, 0.0], [4.1243, 0.0, 4.1243], [4.1243, 2.06215, 6.18645], [6.18645, 0.0, 6.18645], [6.18645, 2.06215, 4.1243], [4.1243, 0.0, 8.2486], [4.1243, 2.06215, 10.31075], [6.18645, 0.0, 10.31075], [6.18645, 2.06215, 8.2486], [4.1243, 4.1243, 0.0], [4.1243, 6.18645, 2.06215], [6.18645, 4.1243, 2.06215], [6.18645, 6.18645, 0.0], [4.1243, 4.1243, 4.1243], [4.1243, 6.18645, 6.18645], [6.18645, 4.1243, 6.18645], [6.18645, 6.18645, 4.1243], [4.1243, 4.1243, 8.2486], [4.1243, 6.18645, 10.31075], [6.18645, 4.1243, 10.31075], [6.18645, 6.18645, 8.2486], [4.1243, 8.2486, 0.0], [4.1243, 10.31075, 2.06215], [6.18645, 8.2486, 2.06215], [6.18645, 10.31075, 0.0], [4.1243, 8.2486, 4.1243], [4.1243, 10.31075, 6.18645], [6.18645, 8.2486, 6.18645], [6.18645, 10.31075, 4.1243], [4.1243, 8.2486, 8.2486], [4.1243, 10.31075, 10.31075], [6.18645, 8.2486, 10.31075], [6.18645, 10.31075, 8.2486], [8.2486, 0.0, 0.0], [8.2486, 2.06215, 2.06215], [10.31075, 0.0, 2.06215], [10.31075, 2.06215, 0.0], [8.2486, 0.0, 4.1243], [8.2486, 2.06215, 6.18645], [10.31075, 0.0, 6.18645], [10.31075, 2.06215, 4.1243], [8.2486, 0.0, 8.2486], [8.2486, 2.06215, 10.31075], [10.31075, 0.0, 10.31075], [10.31075, 2.06215, 8.2486], [8.2486, 4.1243, 0.0], [8.2486, 6.18645, 2.06215], [10.31075, 4.1243, 2.06215], [10.31075, 6.18645, 0.0], [8.2486, 4.1243, 4.1243], [8.2486, 6.18645, 6.18645], [10.31075, 4.1243, 6.18645], [10.31075, 6.18645, 4.1243], [8.2486, 4.1243, 8.2486], [8.2486, 6.18645, 10.31075], [10.31075, 4.1243, 10.31075], [10.31075, 6.18645, 8.2486], [8.2486, 8.2486, 0.0], [8.2486, 10.31075, 2.06215], [10.31075, 8.2486, 2.06215], [10.31075, 10.31075, 0.0], [8.2486, 8.2486, 4.1243], [8.2486, 10.31075, 6.18645], [10.31075, 8.2486, 6.18645], [10.31075, 10.31075, 4.1243], [8.2486, 8.2486, 8.2486], [8.2486, 10.31075, 10.31075], [10.31075, 8.2486, 10.31075], [10.31075, 10.31075, 8.2486]]}, "relaxed_by_dft_angstrom": {"symbols": ["Au", "Au", "Au", "Au", "Au", "Au", "Au", "Au", "Au", "Au", "Au", "Au", "Au", "Au", "Au", "Au", "Au", "Au", "Au", "Au", "Au", "Au", "Au", "Au", "Au", "Au", "Au", "Au", "Au", "Au", "Au", "Au", "Au", "Au", "Au", "Au", "Au", "Au", "Au", "Au", "Au", "Au", "Au", "Au", "Au", "Au", "Au", "Au", "Au", "Au", "Au", "Au", "Au", "Au", "Au", "Au", "Au", "Au", "Au", "Au", "Au", "Au", "Au", "Au", "Au", "Au", "Au", "Au", "Au", "Au", "Au", "Au", "Au", "Au", "Au", "Au", "Au", "Au", "Au", "Au", "Au", "Au", "Au", "Au", "Au", "Au", "Au", "Au", "Au", "Au", "Au", "Au", "Au", "Au", "Au", "Au", "Au", "Au", "Au", "Au", "Au", "Au", "Au", "Au", "Au", "Au", "Au", "Au"], "cell": [[12.3729, 0.0, 0.0], [0.0, 12.3729, 0.0], [0.0, 0.0, 12.3729]], "positions": [[0.0, 0.0, 0.0], [0.0, 2.06215, 2.06215], [2.06215, 0.0, 2.06215], [2.06215, 2.06215, 0.0], [0.0, 0.0, 4.1243], [0.0, 2.06215, 6.18645], [2.06215, 0.0, 6.18645], [2.06215, 2.06215, 4.1243], [0.0, 0.0, 8.2486], [0.0, 2.06215, 10.31075], [2.06215, 0.0, 10.31075], [2.06215, 2.06215, 8.2486], [0.0, 4.1243, 0.0], [0.0, 6.18645, 2.06215], [2.06215, 4.1243, 2.06215], [2.06215, 6.18645, 0.0], [0.0, 4.1243, 4.1243], [0.0, 6.18645, 6.18645], [2.06215, 4.1243, 6.18645], [2.06215, 6.18645, 4.1243], [0.0, 4.1243, 8.2486], [0.0, 6.18645, 10.31075], [2.06215, 4.1243, 10.31075], [2.06215, 6.18645, 8.2486], [0.0, 8.2486, 0.0], [0.0, 10.31075, 2.06215], [2.06215, 8.2486, 2.06215], [2.06215, 10.31075, 0.0], [0.0, 8.2486, 4.1243], [0.0, 10.31075, 6.18645], [2.06215, 8.2486, 6.18645], [2.06215, 10.31075, 4.1243], [0.0, 8.2486, 8.2486], [0.0, 10.31075, 10.31075], [2.06215, 8.2486, 10.31075], [2.06215, 10.31075, 8.2486], [4.1243, 0.0, 0.0], [4.1243, 2.06215, 2.06215], [6.18645, 0.0, 2.06215], [6.18645, 2.06215, 0.0], [4.1243, 0.0, 4.1243], [4.1243, 2.06215, 6.18645], [6.18645, 0.0, 6.18645], [6.18645, 2.06215, 4.1243], [4.1243, 0.0, 8.2486], [4.1243, 2.06215, 10.31075], [6.18645, 0.0, 10.31075], [6.18645, 2.06215, 8.2486], [4.1243, 4.1243, 0.0], [4.1243, 6.18645, 2.06215], [6.18645, 4.1243, 2.06215], [6.18645, 6.18645, 0.0], [4.1243, 4.1243, 4.1243], [4.1243, 6.18645, 6.18645], [6.18645, 4.1243, 6.18645], [6.18645, 6.18645, 4.1243], [4.1243, 4.1243, 8.2486], [4.1243, 6.18645, 10.31075], [6.18645, 4.1243, 10.31075], [6.18645, 6.18645, 8.2486], [4.1243, 8.2486, 0.0], [4.1243, 10.31075, 2.06215], [6.18645, 8.2486, 2.06215], [6.18645, 10.31075, 0.0], [4.1243, 8.2486, 4.1243], [4.1243, 10.31075, 6.18645], [6.18645, 8.2486, 6.18645], [6.18645, 10.31075, 4.1243], [4.1243, 8.2486, 8.2486], [4.1243, 10.31075, 10.31075], [6.18645, 8.2486, 10.31075], [6.18645, 10.31075, 8.2486], [8.2486, 0.0, 0.0], [8.2486, 2.06215, 2.06215], [10.31075, 0.0, 2.06215], [10.31075, 2.06215, 0.0], [8.2486, 0.0, 4.1243], [8.2486, 2.06215, 6.18645], [10.31075, 0.0, 6.18645], [10.31075, 2.06215, 4.1243], [8.2486, 0.0, 8.2486], [8.2486, 2.06215, 10.31075], [10.31075, 0.0, 10.31075], [10.31075, 2.06215, 8.2486], [8.2486, 4.1243, 0.0], [8.2486, 6.18645, 2.06215], [10.31075, 4.1243, 2.06215], [10.31075, 6.18645, 0.0], [8.2486, 4.1243, 4.1243], [8.2486, 6.18645, 6.18645], [10.31075, 4.1243, 6.18645], [10.31075, 6.18645, 4.1243], [8.2486, 4.1243, 8.2486], [8.2486, 6.18645, 10.31075], [10.31075, 4.1243, 10.31075], [10.31075, 6.18645, 8.2486], [8.2486, 8.2486, 0.0], [8.2486, 10.31075, 2.06215], [10.31075, 8.2486, 2.06215], [10.31075, 10.31075, 0.0], [8.2486, 8.2486, 4.1243], [8.2486, 10.31075, 6.18645], [10.31075, 8.2486, 6.18645], [10.31075, 10.31075, 4.1243], [8.2486, 8.2486, 8.2486], [8.2486, 10.31075, 10.31075], [10.31075, 8.2486, 10.31075], [10.31075, 10.31075, 8.2486]]}}, {"cell": "grain with one Ta", "site": "in place of one Au, 12 neighbours at 2.86 Å and the next at 4.18", "energy_from_the_grain_eV": 0.0, "dft_version": "0.2.0", "k_mesh": [6, 6, 6], "energy_eV": -1418438.8797616854, "stress_GPa": [[-0.039, -0.0, -0.0], [-0.0, -0.039, -0.0], [-0.0, -0.0, -0.039]], "total_site_moment_bohr_magnetons": 0.0, "start_made_by": "relaxation in the learned potential PET-OMat", "start_angstrom": {"symbols": ["Ta", "Au", "Au", "Au", "Au", "Au", "Au", "Au", "Au", "Au", "Au", "Au", "Au", "Au", "Au", "Au", "Au", "Au", "Au", "Au", "Au", "Au", "Au", "Au", "Au", "Au", "Au", "Au", "Au", "Au", "Au", "Au", "Au", "Au", "Au", "Au", "Au", "Au", "Au", "Au", "Au", "Au", "Au", "Au", "Au", "Au", "Au", "Au", "Au", "Au", "Au", "Au", "Au", "Au", "Au", "Au", "Au", "Au", "Au", "Au", "Au", "Au", "Au", "Au", "Au", "Au", "Au", "Au", "Au", "Au", "Au", "Au", "Au", "Au", "Au", "Au", "Au", "Au", "Au", "Au", "Au", "Au", "Au", "Au", "Au", "Au", "Au", "Au", "Au", "Au", "Au", "Au", "Au", "Au", "Au", "Au", "Au", "Au", "Au", "Au", "Au", "Au", "Au", "Au", "Au", "Au", "Au", "Au"], "cell": [[12.3729, 0.0, 0.0], [0.0, 12.3729, 0.0], [0.0, 0.0, 12.3729]], "positions": [[0.001141, 0.002503, 0.005775], [0.001141, 2.026728, 2.03], [2.025366, 0.002503, 2.03], [2.025366, 2.026728, 0.005775], [0.001141, 0.002503, 4.189327], [0.001141, 2.086522, 6.192225], [2.08516, 0.002503, 6.192225], [2.058257, 2.059619, 4.122532], [0.001141, 0.002503, 8.195123], [0.001141, 2.026728, 10.35445], [2.025366, 0.002503, 10.35445], [2.058257, 2.059619, 8.261918], [0.001141, 4.186055, 0.005775], [0.001141, 6.188953, 2.089794], [2.058257, 4.11926, 2.062891], [2.08516, 6.188953, 0.005775], [0.001141, 4.120742, 4.124014], [0.001141, 6.188953, 6.192225], [2.066663, 4.128444, 6.192225], [2.066663, 6.188953, 4.131716], [0.001141, 4.120742, 8.260436], [0.001141, 6.188953, 10.294656], [2.058257, 4.11926, 10.321559], [2.066663, 6.188953, 8.252735], [0.001141, 8.191851, 0.005775], [0.001141, 10.351178, 2.03], [2.058257, 8.258646, 2.062891], [2.025366, 10.351178, 0.005775], [0.001141, 8.257164, 4.124014], [0.001141, 10.291384, 6.192225], [2.066663, 8.249463, 6.192225], [2.058257, 10.318287, 4.122532], [0.001141, 8.257164, 8.260436], [0.001141, 10.351178, 10.35445], [2.058257, 8.258646, 10.321559], [2.058257, 10.318287, 8.261918], [4.184693, 0.002503, 0.005775], [4.117899, 2.059619, 2.062891], [6.187591, 0.002503, 2.089794], [6.187591, 2.086522, 0.005775], [4.11938, 0.002503, 4.124014], [4.127082, 2.068025, 6.192225], [6.187591, 0.002503, 6.192225], [6.187591, 2.068025, 4.131716], [4.11938, 0.002503, 8.260436], [4.117899, 2.059619, 10.321559], [6.187591, 0.002503, 10.294656], [6.187591, 2.068025, 8.252735], [4.11938, 4.120742, 0.005775], [4.127082, 6.188953, 2.071297], [6.187591, 4.128444, 2.071297], [6.187591, 6.188953, 0.005775], [4.12177, 4.123132, 4.126404], [4.127254, 6.188953, 6.192225], [6.187591, 4.128615, 6.192225], [6.187591, 6.188953, 4.131887], [4.12177, 4.123132, 8.258046], [4.127082, 6.188953, 10.313154], [6.187591, 4.128444, 10.313154], [6.187591, 6.188953, 8.252563], [4.11938, 8.257164, 0.005775], [4.117899, 10.318287, 2.062891], [6.187591, 8.249463, 2.071297], [6.187591, 10.291384, 0.005775], [4.12177, 8.254774, 4.126404], [4.127082, 10.309882, 6.192225], [6.187591, 8.249291, 6.192225], [6.187591, 10.309882, 4.131716], [4.12177, 8.254774, 8.258046], [4.117899, 10.318287, 10.321559], [6.187591, 8.249463, 10.313154], [6.187591, 10.309882, 8.252735], [8.19049, 0.002503, 0.005775], [8.257284, 2.059619, 2.062891], [10.349816, 0.002503, 2.03], [10.349816, 2.026728, 0.005775], [8.255802, 0.002503, 4.124014], [8.248101, 2.068025, 6.192225], [10.290022, 0.002503, 6.192225], [10.316926, 2.059619, 4.122532], [8.255802, 0.002503, 8.260436], [8.257284, 2.059619, 10.321559], [10.349816, 0.002503, 10.35445], [10.316926, 2.059619, 8.261918], [8.255802, 4.120742, 0.005775], [8.248101, 6.188953, 2.071297], [10.316926, 4.11926, 2.062891], [10.290022, 6.188953, 0.005775], [8.253412, 4.123132, 4.126404], [8.247929, 6.188953, 6.192225], [10.30852, 4.128444, 6.192225], [10.30852, 6.188953, 4.131716], [8.253412, 4.123132, 8.258046], [8.248101, 6.188953, 10.313154], [10.316926, 4.11926, 10.321559], [10.30852, 6.188953, 8.252735], [8.255802, 8.257164, 0.005775], [8.257284, 10.318287, 2.062891], [10.316926, 8.258646, 2.062891], [10.349816, 10.351178, 0.005775], [8.253412, 8.254774, 4.126404], [8.248101, 10.309882, 6.192225], [10.30852, 8.249463, 6.192225], [10.316926, 10.318287, 4.122532], [8.253412, 8.254774, 8.258046], [8.257284, 10.318287, 10.321559], [10.316926, 8.258646, 10.321559], [10.316926, 10.318287, 8.261918]]}, "relaxed_by_dft_angstrom": {"symbols": ["Ta", "Au", "Au", "Au", "Au", "Au", "Au", "Au", "Au", "Au", "Au", "Au", "Au", "Au", "Au", "Au", "Au", "Au", "Au", "Au", "Au", "Au", "Au", "Au", "Au", "Au", "Au", "Au", "Au", "Au", "Au", "Au", "Au", "Au", "Au", "Au", "Au", "Au", "Au", "Au", "Au", "Au", "Au", "Au", "Au", "Au", "Au", "Au", "Au", "Au", "Au", "Au", "Au", "Au", "Au", "Au", "Au", "Au", "Au", "Au", "Au", "Au", "Au", "Au", "Au", "Au", "Au", "Au", "Au", "Au", "Au", "Au", "Au", "Au", "Au", "Au", "Au", "Au", "Au", "Au", "Au", "Au", "Au", "Au", "Au", "Au", "Au", "Au", "Au", "Au", "Au", "Au", "Au", "Au", "Au", "Au", "Au", "Au", "Au", "Au", "Au", "Au", "Au", "Au", "Au", "Au", "Au", "Au"], "cell": [[12.3729, 0.0, 0.0], [0.0, 12.3729, 0.0], [0.0, 0.0, 12.3729]], "positions": [[0.001141, 0.002503, 0.005775], [0.001141, 2.026728, 2.03], [2.025366, 0.002503, 2.03], [2.025366, 2.026728, 0.005775], [0.001141, 0.002503, 4.189327], [0.001141, 2.086522, 6.192225], [2.08516, 0.002503, 6.192225], [2.058257, 2.059619, 4.122532], [0.001141, 0.002503, 8.195123], [0.001141, 2.026728, 10.35445], [2.025366, 0.002503, 10.35445], [2.058257, 2.059619, 8.261918], [0.001141, 4.186055, 0.005775], [0.001141, 6.188953, 2.089794], [2.058257, 4.11926, 2.062891], [2.08516, 6.188953, 0.005775], [0.001141, 4.120742, 4.124014], [0.001141, 6.188953, 6.192225], [2.066663, 4.128444, 6.192225], [2.066663, 6.188953, 4.131716], [0.001141, 4.120742, 8.260436], [0.001141, 6.188953, 10.294656], [2.058257, 4.11926, 10.321559], [2.066663, 6.188953, 8.252735], [0.001141, 8.191851, 0.005775], [0.001141, 10.351178, 2.03], [2.058257, 8.258646, 2.062891], [2.025366, 10.351178, 0.005775], [0.001141, 8.257164, 4.124014], [0.001141, 10.291384, 6.192225], [2.066663, 8.249463, 6.192225], [2.058257, 10.318287, 4.122532], [0.001141, 8.257164, 8.260436], [0.001141, 10.351178, 10.35445], [2.058257, 8.258646, 10.321559], [2.058257, 10.318287, 8.261918], [4.184693, 0.002503, 0.005775], [4.117898, 2.059619, 2.062891], [6.187591, 0.002503, 2.089794], [6.187591, 2.086522, 0.005775], [4.11938, 0.002503, 4.124014], [4.127082, 2.068025, 6.192225], [6.187591, 0.002503, 6.192225], [6.187591, 2.068025, 4.131716], [4.11938, 0.002503, 8.260436], [4.117898, 2.059619, 10.321559], [6.187591, 0.002503, 10.294656], [6.187591, 2.068025, 8.252735], [4.11938, 4.120742, 0.005775], [4.127082, 6.188953, 2.071297], [6.187591, 4.128444, 2.071297], [6.187591, 6.188953, 0.005775], [4.12177, 4.123132, 4.126404], [4.127253, 6.188953, 6.192225], [6.187591, 4.128615, 6.192225], [6.187591, 6.188953, 4.131887], [4.12177, 4.123132, 8.258046], [4.127082, 6.188953, 10.313154], [6.187591, 4.128444, 10.313154], [6.187591, 6.188953, 8.252563], [4.11938, 8.257164, 0.005775], [4.117898, 10.318287, 2.062891], [6.187591, 8.249463, 2.071297], [6.187591, 10.291384, 0.005775], [4.12177, 8.254774, 4.126404], [4.127082, 10.309882, 6.192225], [6.187591, 8.249291, 6.192225], [6.187591, 10.309882, 4.131716], [4.12177, 8.254774, 8.258046], [4.117898, 10.318287, 10.321559], [6.187591, 8.249463, 10.313154], [6.187591, 10.309882, 8.252735], [8.190489, 0.002503, 0.005775], [8.257284, 2.059619, 2.062891], [10.349816, 0.002503, 2.03], [10.349816, 2.026728, 0.005775], [8.255802, 0.002503, 4.124014], [8.248101, 2.068025, 6.192225], [10.290022, 0.002503, 6.192225], [10.316925, 2.059619, 4.122532], [8.255802, 0.002503, 8.260436], [8.257284, 2.059619, 10.321559], [10.349816, 0.002503, 10.35445], [10.316925, 2.059619, 8.261918], [8.255802, 4.120742, 0.005775], [8.248101, 6.188953, 2.071297], [10.316925, 4.11926, 2.062891], [10.290022, 6.188953, 0.005775], [8.253412, 4.123132, 4.126404], [8.247929, 6.188953, 6.192225], [10.30852, 4.128444, 6.192225], [10.30852, 6.188953, 4.131716], [8.253412, 4.123132, 8.258046], [8.248101, 6.188953, 10.313154], [10.316925, 4.11926, 10.321559], [10.30852, 6.188953, 8.252735], [8.255802, 8.257164, 0.005775], [8.257284, 10.318287, 2.062891], [10.316925, 8.258646, 2.062891], [10.349816, 10.351178, 0.005775], [8.253412, 8.254774, 4.126404], [8.248101, 10.309882, 6.192225], [10.30852, 8.249463, 6.192225], [10.316925, 10.318287, 4.122532], [8.253412, 8.254774, 8.258046], [8.257284, 10.318287, 10.321559], [10.316925, 8.258646, 10.321559], [10.316925, 10.318287, 8.261918]]}}, {"cell": "clean Σ9(221) tilt boundary", "k_mesh": [4, 4, 2], "energy_eV": -1263693.6479817806, "stress_GPa": [[1.8215, -0.0, -0.0], [-0.0, 0.8446, -0.0224], [-0.0, -0.0224, 0.1522]], "total_site_moment_bohr_magnetons": 0.0, "start_made_by": "relaxation in the learned potential PET-OMat", "start_angstrom": {"symbols": ["Au", "Au", "Au", "Au", "Au", "Au", "Au", "Au", "Au", "Au", "Au", "Au", "Au", "Au", "Au", "Au", "Au", "Au", "Au", "Au", "Au", "Au", "Au", "Au", "Au", "Au", "Au", "Au", "Au", "Au", "Au", "Au", "Au", "Au", "Au", "Au", "Au", "Au", "Au", "Au", "Au", "Au", "Au", "Au", "Au", "Au", "Au", "Au", "Au", "Au", "Au", "Au", "Au", "Au", "Au", "Au", "Au", "Au", "Au", "Au", "Au", "Au", "Au", "Au", "Au", "Au", "Au", "Au", "Au", "Au", "Au", "Au", "Au", "Au", "Au", "Au", "Au", "Au", "Au", "Au", "Au", "Au", "Au", "Au", "Au", "Au", "Au", "Au", "Au", "Au", "Au", "Au", "Au", "Au", "Au", "Au"], "cell": [[8.748961, -0.0, -0.0], [-0.0, 8.748961, -0.0], [-0.0, 0.874896, 22.723757]], "positions": [[0.733412, 8.960013, 17.651786], [2.191572, 2.654693, 18.190773], [0.733412, 5.008933, 18.8799], [2.191572, 7.443583, 19.701152], [0.733412, 1.157521, 20.371398], [2.191572, 3.588873, 20.951993], [0.733412, 5.997183, 21.730097], [2.191572, 8.419217, 22.417087], [0.733412, 1.274692, 0.333305], [2.191572, 3.696726, 1.020296], [0.733412, 6.105035, 1.798399], [2.191572, 8.536388, 2.378995], [0.733412, 2.250326, 3.049241], [2.191572, 4.684976, 3.870492], [0.733412, 7.039216, 4.559619], [2.191572, 0.733896, 5.098607], [2.191572, 6.579051, 16.989356], [0.733412, 2.227644, 15.759791], [2.191572, 4.598527, 15.063931], [0.733412, 7.06246, 14.569688], [2.191572, 0.665099, 13.858661], [0.733412, 3.07793, 13.030464], [2.191572, 5.591557, 12.386317], [0.733412, 8.031318, 11.790418], [2.191572, 1.662591, 10.959975], [0.733412, 4.102352, 10.364076], [2.191572, 6.615979, 9.719929], [0.733412, 9.02881, 8.891731], [2.191572, 2.631449, 8.180705], [0.733412, 5.095382, 7.686462], [2.191572, 7.466265, 6.990602], [0.733412, 3.114858, 5.761037], [3.649732, 8.960013, 17.651786], [5.107893, 2.654693, 18.190773], [3.649732, 5.008933, 18.8799], [5.107893, 7.443583, 19.701152], [3.649732, 1.157521, 20.371398], [5.107893, 3.588873, 20.951993], [3.649732, 5.997183, 21.730097], [5.107893, 8.419217, 22.417087], [3.649732, 1.274692, 0.333305], [5.107893, 3.696726, 1.020296], [3.649732, 6.105035, 1.798399], [5.107893, 8.536388, 2.378995], [3.649732, 2.250326, 3.049241], [5.107893, 4.684976, 3.870492], [3.649732, 7.039216, 4.559619], [5.107893, 0.733896, 5.098607], [5.107893, 6.579051, 16.989356], [3.649732, 2.227644, 15.759791], [5.107893, 4.598527, 15.063931], [3.649732, 7.06246, 14.569688], [5.107893, 0.665099, 13.858661], [3.649732, 3.07793, 13.030464], [5.107893, 5.591557, 12.386317], [3.649732, 8.031318, 11.790418], [5.107893, 1.662591, 10.959975], [3.649732, 4.102352, 10.364076], [5.107893, 6.615979, 9.719929], [3.649732, 9.02881, 8.891731], [5.107893, 2.631449, 8.180705], [3.649732, 5.095382, 7.686462], [5.107893, 7.466265, 6.990602], [3.649732, 3.114858, 5.761037], [6.566053, 8.960013, 17.651786], [8.024213, 2.654693, 18.190773], [6.566053, 5.008933, 18.8799], [8.024213, 7.443583, 19.701152], [6.566053, 1.157521, 20.371398], [8.024213, 3.588873, 20.951993], [6.566053, 5.997183, 21.730097], [8.024213, 8.419217, 22.417087], [6.566053, 1.274692, 0.333305], [8.024213, 3.696726, 1.020296], [6.566053, 6.105035, 1.798399], [8.024213, 8.536388, 2.378995], [6.566053, 2.250326, 3.049241], [8.024213, 4.684976, 3.870492], [6.566053, 7.039216, 4.559619], [8.024213, 0.733896, 5.098607], [8.024213, 6.579051, 16.989356], [6.566053, 2.227644, 15.759791], [8.024213, 4.598527, 15.063931], [6.566053, 7.06246, 14.569688], [8.024213, 0.665099, 13.858661], [6.566053, 3.07793, 13.030464], [8.024213, 5.591557, 12.386317], [6.566053, 8.031318, 11.790418], [8.024213, 1.662591, 10.959975], [6.566053, 4.102352, 10.364076], [8.024213, 6.615979, 9.719929], [6.566053, 9.02881, 8.891731], [8.024213, 2.631449, 8.180705], [6.566053, 5.095382, 7.686462], [8.024213, 7.466265, 6.990602], [6.566053, 3.114858, 5.761037]]}, "relaxed_by_dft_angstrom": {"symbols": ["Au", "Au", "Au", "Au", "Au", "Au", "Au", "Au", "Au", "Au", "Au", "Au", "Au", "Au", "Au", "Au", "Au", "Au", "Au", "Au", "Au", "Au", "Au", "Au", "Au", "Au", "Au", "Au", "Au", "Au", "Au", "Au", "Au", "Au", "Au", "Au", "Au", "Au", "Au", "Au", "Au", "Au", "Au", "Au", "Au", "Au", "Au", "Au", "Au", "Au", "Au", "Au", "Au", "Au", "Au", "Au", "Au", "Au", "Au", "Au", "Au", "Au", "Au", "Au", "Au", "Au", "Au", "Au", "Au", "Au", "Au", "Au", "Au", "Au", "Au", "Au", "Au", "Au", "Au", "Au", "Au", "Au", "Au", "Au", "Au", "Au", "Au", "Au", "Au", "Au", "Au", "Au", "Au", "Au", "Au", "Au"], "cell": [[8.748961, 0.0, 0.0], [0.0, 8.748961, 0.0], [0.0, 0.874896, 22.723757]], "positions": [[0.733412, 8.955521, 17.629233], [2.191572, 2.656861, 18.177018], [0.733412, 5.007063, 18.882518], [2.191572, 7.455437, 19.694462], [0.733412, 1.166417, 20.348328], [2.191572, 3.591299, 20.96301], [0.733412, 6.002419, 21.722182], [2.191572, 8.431066, 22.413244], [0.733412, 1.262843, 0.337149], [2.191572, 3.69149, 1.02821], [0.733412, 6.10261, 1.787383], [2.191572, 8.527492, 2.402065], [0.733412, 2.238472, 3.055931], [2.191572, 4.686846, 3.867875], [0.733412, 7.037048, 4.573375], [2.191572, 0.738388, 5.12116], [2.191572, 6.568374, 16.993431], [0.733412, 2.22723, 15.748321], [2.191572, 4.59751, 15.075037], [0.733412, 7.068918, 14.577137], [2.191572, 0.666951, 13.856788], [0.733412, 3.088457, 13.025806], [2.191572, 5.590352, 12.39871], [0.733412, 8.030089, 11.785881], [2.191572, 1.66382, 10.964511], [0.733412, 4.103557, 10.351683], [2.191572, 6.605452, 9.724587], [0.733412, 9.026958, 8.893605], [2.191572, 2.624991, 8.173255], [0.733412, 5.096399, 7.675355], [2.191572, 7.466679, 7.002071], [0.733412, 3.125535, 5.756962], [3.649732, 8.955521, 17.629233], [5.107893, 2.656861, 18.177018], [3.649732, 5.007063, 18.882518], [5.107893, 7.455437, 19.694462], [3.649732, 1.166417, 20.348328], [5.107893, 3.591299, 20.96301], [3.649732, 6.002419, 21.722182], [5.107893, 8.431066, 22.413244], [3.649732, 1.262843, 0.337149], [5.107893, 3.69149, 1.02821], [3.649732, 6.10261, 1.787383], [5.107893, 8.527492, 2.402065], [3.649732, 2.238472, 3.055931], [5.107893, 4.686846, 3.867875], [3.649732, 7.037048, 4.573375], [5.107893, 0.738388, 5.12116], [5.107893, 6.568374, 16.993431], [3.649732, 2.22723, 15.748321], [5.107893, 4.59751, 15.075037], [3.649732, 7.068918, 14.577137], [5.107893, 0.666951, 13.856788], [3.649732, 3.088457, 13.025806], [5.107893, 5.590352, 12.39871], [3.649732, 8.030089, 11.785881], [5.107893, 1.66382, 10.964511], [3.649732, 4.103557, 10.351683], [5.107893, 6.605452, 9.724587], [3.649732, 9.026958, 8.893605], [5.107893, 2.624991, 8.173255], [3.649732, 5.096399, 7.675355], [5.107893, 7.466679, 7.002071], [3.649732, 3.125535, 5.756962], [6.566053, 8.955521, 17.629233], [8.024213, 2.656861, 18.177018], [6.566053, 5.007063, 18.882518], [8.024213, 7.455437, 19.694462], [6.566053, 1.166417, 20.348328], [8.024213, 3.591299, 20.96301], [6.566053, 6.002419, 21.722182], [8.024213, 8.431066, 22.413244], [6.566053, 1.262843, 0.337149], [8.024213, 3.69149, 1.02821], [6.566053, 6.10261, 1.787383], [8.024213, 8.527492, 2.402065], [6.566053, 2.238472, 3.055931], [8.024213, 4.686846, 3.867875], [6.566053, 7.037048, 4.573375], [8.024213, 0.738388, 5.12116], [8.024213, 6.568374, 16.993431], [6.566053, 2.22723, 15.748321], [8.024213, 4.59751, 15.075037], [6.566053, 7.068918, 14.577137], [8.024213, 0.666951, 13.856788], [6.566053, 3.088457, 13.025806], [8.024213, 5.590352, 12.39871], [6.566053, 8.030089, 11.785881], [8.024213, 1.66382, 10.964511], [6.566053, 4.103557, 10.351683], [8.024213, 6.605452, 9.724587], [6.566053, 9.026958, 8.893605], [8.024213, 2.624991, 8.173255], [6.566053, 5.096399, 7.675355], [8.024213, 7.466679, 7.002071], [6.566053, 3.125535, 5.756962]]}}, {"cell": "Σ9(221) tilt boundary with one Ta", "site": "in place of one Au, 0.0 Å from site 8, with like sites only 2.91 Å apart, 12 neighbours at 2.84–2.99 Å and the next at 4.07", "energy_from_the_grain_eV": 0.022, "dft_version": "0.2.0", "k_mesh": [4, 4, 2], "energy_eV": -1260474.091060029, "stress_GPa": [[1.7289, -0.0, -0.0], [-0.0, 0.7878, 0.0098], [-0.0, 0.0098, 0.1556]], "total_site_moment_bohr_magnetons": 0.0, "start_made_by": "relaxation in the learned potential PET-OMat", "start_angstrom": {"symbols": ["Au", "Au", "Au", "Au", "Au", "Au", "Au", "Au", "Au", "Au", "Au", "Au", "Au", "Au", "Au", "Au", "Au", "Au", "Au", "Au", "Au", "Au", "Au", "Au", "Au", "Au", "Au", "Au", "Au", "Au", "Au", "Au", "Au", "Au", "Au", "Au", "Au", "Au", "Au", "Au", "Au", "Au", "Au", "Au", "Au", "Au", "Au", "Au", "Au", "Au", "Au", "Au", "Au", "Au", "Au", "Au", "Au", "Au", "Au", "Au", "Au", "Au", "Au", "Au", "Au", "Au", "Au", "Au", "Au", "Au", "Au", "Au", "Au", "Au", "Au", "Au", "Au", "Au", "Au", "Au", "Au", "Au", "Au", "Au", "Au", "Au", "Au", "Ta", "Au", "Au", "Au", "Au", "Au", "Au", "Au", "Au"], "cell": [[8.748961, 0.0, 0.0], [0.0, 8.748961, 0.0], [0.0, 0.874896, 22.723757]], "positions": [[0.736897, 8.967995, 17.627358], [2.192516, 2.664308, 18.194256], [0.733047, 5.012783, 18.890278], [2.192516, 7.460408, 19.700474], [0.733239, 1.166389, 20.352995], [2.192516, 3.589622, 20.980378], [0.734361, 6.001198, 21.72977], [2.192516, 8.427479, 22.420988], [0.731918, 1.256915, 0.343464], [2.192516, 3.685293, 1.038826], [0.733864, 6.09243, 1.795504], [2.192516, 8.521699, 2.406896], [0.733098, 2.231804, 3.063774], [2.192516, 4.680373, 3.884464], [0.729096, 7.030055, 4.572844], [2.192516, 0.728927, 5.120763], [2.192516, 6.562989, 17.012386], [0.731913, 2.239135, 15.745581], [2.192516, 4.613626, 15.068338], [0.748424, 7.106078, 14.624968], [2.192516, 0.682337, 13.844064], [0.733359, 3.109087, 13.031607], [2.192516, 5.61877, 12.405304], [0.695624, 8.026699, 11.789567], [2.192516, 1.6607, 10.970079], [0.726437, 4.109765, 10.369275], [2.192516, 6.630321, 9.727767], [0.756581, 9.052356, 8.84538], [2.192516, 2.662165, 8.197895], [0.733642, 5.101442, 7.685329], [2.192516, 7.446461, 6.989372], [0.736145, 3.114479, 5.77008], [3.648136, 8.967995, 17.627358], [5.108045, 2.668777, 18.170271], [3.651986, 5.012783, 18.890278], [5.107824, 7.463132, 19.702672], [3.651794, 1.166389, 20.352995], [5.108908, 3.592217, 20.960925], [3.650672, 6.001198, 21.72977], [5.109015, 8.427706, 22.425316], [3.653115, 1.256915, 0.343464], [5.10976, 3.683686, 1.031152], [3.651169, 6.09243, 1.795504], [5.109854, 8.521726, 2.413969], [3.651935, 2.231804, 3.063774], [5.109778, 4.67297, 3.876893], [3.655936, 7.030055, 4.572844], [5.110718, 0.733193, 5.135193], [5.127184, 6.59316, 16.995614], [3.65312, 2.239135, 15.745581], [5.099156, 4.624021, 15.090009], [3.636609, 7.106078, 14.624968], [5.141138, 0.67747, 13.795581], [3.651674, 3.109087, 13.031607], [5.132514, 5.643209, 12.386046], [3.689409, 8.026699, 11.789567], [5.116776, 1.613805, 11.008706], [3.658596, 4.109765, 10.369275], [5.121472, 6.624321, 9.744111], [3.628452, 9.052356, 8.84538], [5.111066, 2.62234, 8.19196], [3.651391, 5.101442, 7.685329], [5.11389, 7.463651, 7.011027], [3.648888, 3.114479, 5.77008], [6.566997, 8.97867, 17.640938], [8.025949, 2.668777, 18.170271], [6.566997, 5.017013, 18.883669], [8.026169, 7.463132, 19.702672], [6.566997, 1.170303, 20.358699], [8.025086, 3.592217, 20.960925], [6.566997, 6.001525, 21.726274], [8.024978, 8.427706, 22.425316], [6.566997, 1.2597, 0.343974], [8.024233, 3.683686, 1.031152], [6.566997, 6.093381, 1.796112], [8.02414, 8.521726, 2.413969], [6.566997, 2.231099, 3.066176], [8.024216, 4.67297, 3.876893], [6.566997, 7.02625, 4.579725], [8.023275, 0.733193, 5.135193], [8.00681, 6.59316, 16.995614], [6.566997, 2.232803, 15.737442], [8.034838, 4.624021, 15.090009], [6.566997, 7.086169, 14.480022], [7.992856, 0.67747, 13.795581], [6.566997, 3.180263, 13.047818], [8.00148, 5.643209, 12.386046], [6.566997, 8.035873, 11.743412], [8.017217, 1.613805, 11.008706], [6.566997, 4.035374, 10.339626], [8.012522, 6.624321, 9.744111], [6.566997, 8.998542, 8.964895], [8.022928, 2.62234, 8.19196], [6.566997, 5.095138, 7.687521], [8.020104, 7.463651, 7.011027], [6.566997, 3.116114, 5.774645]]}, "relaxed_by_dft_angstrom": {"symbols": ["Au", "Au", "Au", "Au", "Au", "Au", "Au", "Au", "Au", "Au", "Au", "Au", "Au", "Au", "Au", "Au", "Au", "Au", "Au", "Au", "Au", "Au", "Au", "Au", "Au", "Au", "Au", "Au", "Au", "Au", "Au", "Au", "Au", "Au", "Au", "Au", "Au", "Au", "Au", "Au", "Au", "Au", "Au", "Au", "Au", "Au", "Au", "Au", "Au", "Au", "Au", "Au", "Au", "Au", "Au", "Au", "Au", "Au", "Au", "Au", "Au", "Au", "Au", "Au", "Au", "Au", "Au", "Au", "Au", "Au", "Au", "Au", "Au", "Au", "Au", "Au", "Au", "Au", "Au", "Au", "Au", "Au", "Au", "Au", "Au", "Au", "Au", "Ta", "Au", "Au", "Au", "Au", "Au", "Au", "Au", "Au"], "cell": [[8.748961, 0.0, 0.0], [0.0, 8.748961, 0.0], [0.0, 0.874896, 22.723757]], "positions": [[0.736278, 8.962979, 17.616623], [2.192516, 2.659008, 18.199737], [0.731525, 5.011494, 18.892843], [2.192516, 7.466404, 19.699815], [0.735515, 1.162812, 20.354127], [2.192516, 3.590762, 20.9796], [0.735835, 6.001767, 21.728542], [2.192516, 8.425484, 22.426917], [0.73284, 1.261969, 0.340721], [2.192516, 3.688717, 1.035996], [0.732896, 6.093944, 1.797198], [2.192516, 8.52522, 2.402683], [0.732282, 2.23357, 3.061017], [2.192516, 4.67487, 3.88036], [0.728019, 7.02674, 4.567945], [2.192516, 0.722252, 5.114746], [2.192516, 6.545114, 17.022113], [0.731336, 2.249591, 15.749401], [2.192516, 4.615025, 15.055164], [0.752734, 7.103667, 14.637148], [2.192516, 0.682704, 13.85299], [0.726735, 3.106954, 13.025443], [2.192516, 5.613937, 12.393136], [0.698958, 8.026182, 11.806137], [2.192516, 1.65664, 10.963423], [0.722141, 4.103314, 10.367988], [2.192516, 6.638083, 9.723237], [0.760255, 9.059126, 8.832163], [2.192516, 2.672986, 8.193946], [0.72696, 5.101377, 7.694915], [2.192516, 7.4372, 6.982185], [0.737634, 3.1105, 5.769327], [3.648755, 8.962979, 17.616623], [5.10586, 2.66394, 18.178254], [3.653507, 5.011494, 18.892843], [5.10691, 7.46193, 19.70487], [3.649518, 1.162812, 20.354127], [5.106821, 3.588876, 20.961456], [3.649198, 6.001767, 21.728542], [5.107349, 8.427075, 22.4236], [3.652193, 1.261969, 0.340721], [5.108921, 3.688208, 1.028139], [3.652137, 6.093944, 1.797198], [5.109942, 8.527028, 2.407225], [3.652751, 2.23357, 3.061017], [5.110078, 4.672907, 3.875126], [3.657014, 7.02674, 4.567945], [5.112278, 0.73498, 5.132854], [5.131866, 6.588584, 17.000021], [3.653697, 2.249591, 15.749401], [5.103496, 4.626395, 15.080968], [3.632299, 7.103667, 14.637148], [5.137944, 0.674239, 13.818764], [3.658297, 3.106954, 13.025443], [5.133802, 5.640158, 12.380985], [3.686074, 8.026182, 11.806137], [5.111881, 1.601859, 10.997136], [3.662891, 4.103314, 10.367988], [5.119118, 6.647189, 9.749896], [3.624778, 9.059126, 8.832163], [5.11687, 2.627129, 8.184414], [3.658073, 5.101377, 7.694915], [5.11278, 7.461946, 7.003846], [3.647399, 3.1105, 5.769327], [6.566997, 8.977537, 17.64428], [8.028134, 2.66394, 18.178254], [6.566997, 5.012601, 18.895357], [8.027083, 7.46193, 19.70487], [6.566997, 1.168256, 20.363813], [8.027173, 3.588876, 20.961456], [6.566997, 6.000696, 21.728209], [8.026645, 8.427075, 22.4236], [6.566997, 1.26433, 0.34319], [8.025072, 3.688208, 1.028139], [6.566997, 6.097263, 1.793549], [8.024052, 8.527028, 2.407225], [6.566997, 2.236669, 3.063109], [8.023915, 4.672907, 3.875126], [6.566997, 7.029742, 4.57019], [8.021716, 0.73498, 5.132854], [8.002128, 6.588584, 17.000021], [6.566997, 2.239528, 15.750465], [8.030498, 4.626395, 15.080968], [6.566997, 7.081317, 14.495297], [7.99605, 0.674239, 13.818764], [6.566997, 3.162011, 13.041046], [8.000192, 5.640158, 12.380985], [6.566997, 8.038618, 11.77731], [8.022113, 1.601859, 10.997136], [6.566997, 4.029102, 10.338161], [8.014876, 6.647189, 9.749896], [6.566997, 9.004248, 8.948629], [8.017124, 2.627129, 8.184414], [6.566997, 5.106842, 7.697197], [8.021214, 7.461946, 7.003846], [6.566997, 3.121661, 5.773598]]}}, {"cell": "Σ9(221) tilt boundary with one Ta", "site": "in place of one Au, 0.1 Å from site 4, with like sites only 2.92 Å apart, 11 neighbours at 2.79–2.91 Å and the next at 3.77", "energy_from_the_grain_eV": 0.079, "dft_version": "0.2.0", "k_mesh": [4, 4, 2], "energy_eV": -1260474.0342832392, "stress_GPa": [[1.8546, -0.0, -0.0], [-0.0, 0.7327, -0.0609], [-0.0, -0.0609, 0.0698]], "total_site_moment_bohr_magnetons": 0.0, "start_made_by": "relaxation in the learned potential PET-OMat", "start_angstrom": {"symbols": ["Au", "Au", "Au", "Au", "Au", "Au", "Au", "Au", "Au", "Au", "Au", "Au", "Au", "Au", "Au", "Au", "Au", "Au", "Au", "Au", "Au", "Au", "Au", "Au", "Au", "Au", "Au", "Au", "Ta", "Au", "Au", "Au", "Au", "Au", "Au", "Au", "Au", "Au", "Au", "Au", "Au", "Au", "Au", "Au", "Au", "Au", "Au", "Au", "Au", "Au", "Au", "Au", "Au", "Au", "Au", "Au", "Au", "Au", "Au", "Au", "Au", "Au", "Au", "Au", "Au", "Au", "Au", "Au", "Au", "Au", "Au", "Au", "Au", "Au", "Au", "Au", "Au", "Au", "Au", "Au", "Au", "Au", "Au", "Au", "Au", "Au", "Au", "Au", "Au", "Au", "Au", "Au", "Au", "Au", "Au", "Au"], "cell": [[8.748961, 0.0, 0.0], [0.0, 8.748961, 0.0], [0.0, 0.874896, 22.723757]], "positions": [[0.735004, 8.958493, 17.627221], [2.192516, 2.656392, 18.181264], [0.735672, 5.005927, 18.891451], [2.192516, 7.454284, 19.700098], [0.736079, 1.162192, 20.349782], [2.192516, 3.586375, 20.970624], [0.736097, 5.997389, 21.732658], [2.192516, 8.42308, 22.425394], [0.735634, 1.257675, 0.342436], [2.192516, 3.678212, 1.040356], [0.734219, 6.080389, 1.801575], [2.192516, 8.523275, 2.409175], [0.732688, 2.240989, 3.075406], [2.192516, 4.658049, 3.899093], [0.723364, 7.02273, 4.559094], [2.192516, 0.712576, 5.126801], [2.192516, 6.565976, 17.000247], [0.734633, 2.237369, 15.750909], [2.192516, 4.609488, 15.068625], [0.732287, 7.080464, 14.589439], [2.192516, 0.681173, 13.854389], [0.731867, 3.101902, 13.028649], [2.192516, 5.608726, 12.391749], [0.730599, 8.033939, 11.794755], [2.192516, 1.658878, 10.947638], [0.764253, 4.092254, 10.333382], [2.192516, 6.716528, 9.72675], [0.774583, 9.135769, 8.768228], [2.192516, 2.74219, 8.276492], [0.748535, 5.119344, 7.695556], [2.192516, 7.418857, 6.963363], [0.778261, 3.06651, 5.85399], [3.650029, 8.958493, 17.627221], [5.108811, 2.657391, 18.181193], [3.64936, 5.005927, 18.891451], [5.107465, 7.454044, 19.701697], [3.648954, 1.162192, 20.349782], [5.108043, 3.587369, 20.96661], [3.648936, 5.997389, 21.732658], [5.105088, 8.425636, 22.416833], [3.649399, 1.257675, 0.342436], [5.108353, 3.683531, 1.034575], [3.650813, 6.080389, 1.801575], [5.107728, 8.518169, 2.394377], [3.652345, 2.240989, 3.075406], [5.10291, 4.658103, 3.903237], [3.661669, 7.02273, 4.559094], [5.113765, 0.742315, 5.093087], [5.107286, 6.569908, 17.00418], [3.650399, 2.237369, 15.750909], [5.111754, 4.609626, 15.079006], [3.652745, 7.080464, 14.589439], [5.108147, 0.673332, 13.856193], [3.653166, 3.101902, 13.028649], [5.100649, 5.580725, 12.382187], [3.654434, 8.033939, 11.794755], [5.117819, 1.635282, 10.988601], [3.62078, 4.092254, 10.333382], [5.100949, 6.642411, 9.715854], [3.61045, 9.135769, 8.768228], [5.075931, 2.681536, 8.214902], [3.636497, 5.119344, 7.695556], [5.120491, 7.499406, 6.99678], [3.606771, 3.06651, 5.85399], [6.566997, 8.957042, 17.635447], [8.025183, 2.657391, 18.181193], [6.566997, 5.007459, 18.889929], [8.026529, 7.454044, 19.701697], [6.566997, 1.163652, 20.355053], [8.02595, 3.587369, 20.96661], [6.566997, 5.99917, 21.729978], [8.028906, 8.425636, 22.416833], [6.566997, 1.25997, 0.341434], [8.025641, 3.683531, 1.034575], [6.566997, 6.087658, 1.791599], [8.026266, 8.518169, 2.394377], [6.566997, 2.245475, 3.062451], [8.031084, 4.658103, 3.903237], [6.566997, 7.020466, 4.566025], [8.020229, 0.742315, 5.093087], [8.026708, 6.569908, 17.00418], [6.566997, 2.227963, 15.753243], [8.02224, 4.609626, 15.079006], [6.566997, 7.081443, 14.587935], [8.025847, 0.673332, 13.856193], [6.566997, 3.098627, 13.036622], [8.033344, 5.580725, 12.382187], [6.566997, 8.006676, 11.789259], [8.016174, 1.635282, 10.988601], [6.566997, 4.096416, 10.359607], [8.033044, 6.642411, 9.715854], [6.566997, 9.067638, 8.883032], [8.058063, 2.681536, 8.214902], [6.566997, 5.127407, 7.683917], [8.013502, 7.499406, 6.99678], [6.566997, 3.116334, 5.792347]]}, "relaxed_by_dft_angstrom": {"symbols": ["Au", "Au", "Au", "Au", "Au", "Au", "Au", "Au", "Au", "Au", "Au", "Au", "Au", "Au", "Au", "Au", "Au", "Au", "Au", "Au", "Au", "Au", "Au", "Au", "Au", "Au", "Au", "Au", "Ta", "Au", "Au", "Au", "Au", "Au", "Au", "Au", "Au", "Au", "Au", "Au", "Au", "Au", "Au", "Au", "Au", "Au", "Au", "Au", "Au", "Au", "Au", "Au", "Au", "Au", "Au", "Au", "Au", "Au", "Au", "Au", "Au", "Au", "Au", "Au", "Au", "Au", "Au", "Au", "Au", "Au", "Au", "Au", "Au", "Au", "Au", "Au", "Au", "Au", "Au", "Au", "Au", "Au", "Au", "Au", "Au", "Au", "Au", "Au", "Au", "Au", "Au", "Au", "Au", "Au", "Au", "Au"], "cell": [[8.748961, 0.0, 0.0], [0.0, 8.748961, 0.0], [0.0, 0.874896, 22.723757]], "positions": [[0.733204, 8.955883, 17.633182], [2.192516, 2.654098, 18.184454], [0.737776, 5.003291, 18.890375], [2.192516, 7.451754, 19.698509], [0.738015, 1.156385, 20.357893], [2.192516, 3.582363, 20.970693], [0.733935, 5.994384, 21.726913], [2.192516, 8.412863, 22.423473], [0.736218, 1.259061, 0.343756], [2.192516, 3.684463, 1.029047], [0.729119, 6.086896, 1.797494], [2.192516, 8.518244, 2.396174], [0.731037, 2.248605, 3.068578], [2.192516, 4.656801, 3.876923], [0.725276, 7.00909, 4.561845], [2.192516, 0.702307, 5.091062], [2.192516, 6.567263, 16.999684], [0.736299, 2.23834, 15.75992], [2.192516, 4.613664, 15.069114], [0.729332, 7.085025, 14.594596], [2.192516, 0.682617, 13.861183], [0.728047, 3.100975, 13.035605], [2.192516, 5.595833, 12.391589], [0.732788, 8.030674, 11.807499], [2.192516, 1.655927, 10.968167], [0.763331, 4.086788, 10.333852], [2.192516, 6.712145, 9.727238], [0.772859, 9.137065, 8.785992], [2.192516, 2.73769, 8.264671], [0.744561, 5.11583, 7.690195], [2.192516, 7.436443, 6.969204], [0.778423, 3.059322, 5.846125], [3.651828, 8.955883, 17.633182], [5.107692, 2.652748, 18.189644], [3.647257, 5.003291, 18.890375], [5.110226, 7.452852, 19.701958], [3.647017, 1.156385, 20.357893], [5.103998, 3.584709, 20.967834], [3.651098, 5.994384, 21.726913], [5.105698, 8.424985, 22.414477], [3.648815, 1.259061, 0.343756], [5.109619, 3.690962, 1.030952], [3.655913, 6.086896, 1.797494], [5.108278, 8.524965, 2.385849], [3.653995, 2.248605, 3.068578], [5.103576, 4.653858, 3.89568], [3.659757, 7.00909, 4.561845], [5.112491, 0.728896, 5.084485], [5.108435, 6.564022, 17.009766], [3.648734, 2.23834, 15.75992], [5.108746, 4.617167, 15.07316], [3.6557, 7.085025, 14.594596], [5.110904, 0.68501, 13.861368], [3.656985, 3.100975, 13.035605], [5.098783, 5.589734, 12.382657], [3.652244, 8.030674, 11.807499], [5.121567, 1.639256, 10.987891], [3.621702, 4.086788, 10.333852], [5.096683, 6.649355, 9.718615], [3.612173, 9.137065, 8.785992], [5.081872, 2.677803, 8.208639], [3.640472, 5.11583, 7.690195], [5.114196, 7.493501, 6.995219], [3.60661, 3.059322, 5.846125], [6.566997, 8.958048, 17.632725], [8.026301, 2.652748, 18.189644], [6.566997, 5.002899, 18.900548], [8.023767, 7.452852, 19.701958], [6.566997, 1.164133, 20.358651], [8.029996, 3.584709, 20.967834], [6.566997, 5.999049, 21.728699], [8.028296, 8.424985, 22.414477], [6.566997, 1.269181, 0.33959], [8.024375, 3.690962, 1.030952], [6.566997, 6.096759, 1.791539], [8.025715, 8.524965, 2.385849], [6.566997, 2.244461, 3.061516], [8.030418, 4.653858, 3.89568], [6.566997, 7.013658, 4.563707], [8.021502, 0.728896, 5.084485], [8.025559, 6.564022, 17.009766], [6.566997, 2.245419, 15.76265], [8.025248, 4.617167, 15.07316], [6.566997, 7.098013, 14.600069], [8.02309, 0.68501, 13.861368], [6.566997, 3.112092, 13.033724], [8.03521, 5.589734, 12.382657], [6.566997, 8.016709, 11.79893], [8.012426, 1.639256, 10.987891], [6.566997, 4.108646, 10.359172], [8.037311, 6.649355, 9.718615], [6.566997, 9.059968, 8.883928], [8.052122, 2.677803, 8.208639], [6.566997, 5.12469, 7.684536], [8.019797, 7.493501, 6.995219], [6.566997, 3.108616, 5.782425]]}}, {"cell": "Σ9(221) tilt boundary with one Ta", "site": "in place of one Au, 0.1 Å from site 6, with like sites only 2.92 Å apart, 11 neighbours at 2.79–2.89 Å and the next at 4.16", "energy_from_the_grain_eV": 0.102, "dft_version": "0.2.0", "k_mesh": [4, 4, 2], "energy_eV": -1260474.0101939002, "stress_GPa": [[1.83, -0.0, -0.0], [-0.0, 0.8708, -0.0877], [-0.0, -0.0877, 0.0224]], "total_site_moment_bohr_magnetons": 0.0, "start_made_by": "relaxation in the learned potential PET-OMat", "start_angstrom": {"symbols": ["Au", "Au", "Au", "Au", "Au", "Au", "Au", "Au", "Au", "Au", "Au", "Au", "Au", "Au", "Au", "Au", "Au", "Au", "Au", "Au", "Au", "Au", "Au", "Au", "Au", "Au", "Au", "Au", "Au", "Au", "Au", "Au", "Au", "Au", "Au", "Au", "Au", "Au", "Au", "Au", "Au", "Au", "Au", "Au", "Au", "Au", "Au", "Au", "Au", "Au", "Au", "Au", "Au", "Au", "Au", "Au", "Au", "Au", "Au", "Au", "Au", "Au", "Au", "Au", "Au", "Au", "Ta", "Au", "Au", "Au", "Au", "Au", "Au", "Au", "Au", "Au", "Au", "Au", "Au", "Au", "Au", "Au", "Au", "Au", "Au", "Au", "Au", "Au", "Au", "Au", "Au", "Au", "Au", "Au", "Au", "Au"], "cell": [[8.748961, 0.0, 0.0], [0.0, 8.748961, 0.0], [0.0, 0.874896, 22.723757]], "positions": [[0.713908, 8.965171, 17.633503], [2.192516, 2.688808, 18.172615], [0.695909, 5.047786, 18.926447], [2.192516, 7.48572, 19.704857], [0.731291, 1.205951, 20.328288], [2.192516, 3.626803, 20.967247], [0.755967, 6.033112, 21.771654], [2.192516, 8.47651, 22.41496], [0.734236, 1.267537, 0.338794], [2.192516, 3.677786, 1.055585], [0.732856, 6.103612, 1.799837], [2.192516, 8.522709, 2.421045], [0.73105, 2.231172, 3.066025], [2.192516, 4.683405, 3.877787], [0.731794, 7.031308, 4.578412], [2.192516, 0.733935, 5.134515], [2.192516, 6.554969, 17.015532], [0.740274, 2.214825, 15.753534], [2.192516, 4.595594, 15.078721], [0.739427, 7.074408, 14.610586], [2.192516, 0.665093, 13.852677], [0.732188, 3.083814, 13.027696], [2.192516, 5.584643, 12.405174], [0.736046, 8.022631, 11.790981], [2.192516, 1.658709, 10.971956], [0.73143, 4.097612, 10.357943], [2.192516, 6.600861, 9.732149], [0.736845, 9.022877, 8.891405], [2.192516, 2.623597, 8.183546], [0.733807, 5.090801, 7.684866], [2.192516, 7.455003, 7.004782], [0.734877, 3.122167, 5.764363], [3.671125, 8.965171, 17.633503], [5.158009, 2.821981, 18.120157], [3.689123, 5.047786, 18.926447], [5.110371, 7.470062, 19.688248], [3.653741, 1.205951, 20.328288], [5.126666, 3.597071, 20.937589], [3.629065, 6.033112, 21.771654], [5.104109, 8.437382, 22.418547], [3.650796, 1.267537, 0.338794], [5.11216, 3.688372, 1.027715], [3.652177, 6.103612, 1.799837], [5.111913, 8.523806, 2.407625], [3.653983, 2.231172, 3.066025], [5.112023, 4.684418, 3.873187], [3.653239, 7.031308, 4.578412], [5.109357, 0.733629, 5.127866], [5.156436, 6.495087, 17.03437], [3.644758, 2.214825, 15.753534], [5.099698, 4.591129, 15.056694], [3.645606, 7.074408, 14.610586], [5.101588, 0.65226, 13.86059], [3.652845, 3.083814, 13.027696], [5.107262, 5.595706, 12.406388], [3.648986, 8.022631, 11.790981], [5.108432, 1.652294, 10.962042], [3.653602, 4.097612, 10.357943], [5.109224, 6.602581, 9.731163], [3.648187, 9.022877, 8.891405], [5.110193, 2.617221, 8.175252], [3.651226, 5.090801, 7.684866], [5.109889, 7.457127, 7.005484], [3.650155, 3.122167, 5.764363], [6.566997, 9.021805, 17.628942], [7.975985, 2.821981, 18.120157], [6.566997, 5.097638, 19.005373], [8.023622, 7.470062, 19.688248], [6.566997, 1.144322, 20.35802], [8.007328, 3.597071, 20.937589], [6.566997, 5.97964, 21.653819], [8.029884, 8.437382, 22.418547], [6.566997, 1.260003, 0.339481], [8.021834, 3.688372, 1.027715], [6.566997, 6.088253, 1.758896], [8.022081, 8.523806, 2.407625], [6.566997, 2.234507, 3.058529], [8.021971, 4.684418, 3.873187], [6.566997, 7.035033, 4.566442], [8.024637, 0.733629, 5.127866], [7.977558, 6.495087, 17.03437], [6.566997, 2.211638, 15.707196], [8.034295, 4.591129, 15.056694], [6.566997, 7.069164, 14.60586], [8.032405, 0.65226, 13.86059], [6.566997, 3.079872, 13.011257], [8.026731, 5.595706, 12.406388], [6.566997, 8.025247, 11.796944], [8.025561, 1.652294, 10.962042], [6.566997, 4.100797, 10.356105], [8.02477, 6.602581, 9.731163], [6.566997, 9.018753, 8.891608], [8.023801, 2.617221, 8.175252], [6.566997, 5.088964, 7.682746], [8.024105, 7.457127, 7.005484], [6.566997, 3.122095, 5.758758]]}, "relaxed_by_dft_angstrom": {"symbols": ["Au", "Au", "Au", "Au", "Au", "Au", "Au", "Au", "Au", "Au", "Au", "Au", "Au", "Au", "Au", "Au", "Au", "Au", "Au", "Au", "Au", "Au", "Au", "Au", "Au", "Au", "Au", "Au", "Au", "Au", "Au", "Au", "Au", "Au", "Au", "Au", "Au", "Au", "Au", "Au", "Au", "Au", "Au", "Au", "Au", "Au", "Au", "Au", "Au", "Au", "Au", "Au", "Au", "Au", "Au", "Au", "Au", "Au", "Au", "Au", "Au", "Au", "Au", "Au", "Au", "Au", "Ta", "Au", "Au", "Au", "Au", "Au", "Au", "Au", "Au", "Au", "Au", "Au", "Au", "Au", "Au", "Au", "Au", "Au", "Au", "Au", "Au", "Au", "Au", "Au", "Au", "Au", "Au", "Au", "Au", "Au"], "cell": [[8.748961, 0.0, 0.0], [0.0, 8.748961, 0.0], [0.0, 0.874896, 22.723757]], "positions": [[0.706256, 8.976485, 17.649618], [2.192516, 2.681135, 18.187463], [0.702863, 5.045655, 18.918907], [2.192516, 7.477722, 19.70582], [0.727779, 1.189697, 20.348272], [2.192516, 3.616984, 20.975371], [0.753704, 6.027697, 21.767439], [2.192516, 8.463298, 22.422809], [0.729991, 1.272463, 0.338498], [2.192516, 3.679961, 1.047676], [0.736026, 6.104202, 1.804431], [2.192516, 8.527285, 2.415567], [0.727648, 2.237737, 3.062033], [2.192516, 4.681418, 3.880054], [0.733152, 7.032332, 4.579252], [2.192516, 0.730811, 5.126732], [2.192516, 6.581643, 17.00842], [0.739386, 2.215981, 15.755366], [2.192516, 4.595383, 15.089818], [0.740177, 7.070967, 14.599404], [2.192516, 0.669535, 13.847292], [0.732323, 3.086907, 13.031257], [2.192516, 5.586127, 12.404269], [0.73414, 8.022764, 11.787779], [2.192516, 1.659114, 10.971439], [0.733945, 4.095117, 10.356828], [2.192516, 6.601225, 9.727291], [0.73641, 9.020956, 8.894807], [2.192516, 2.622259, 8.179931], [0.734296, 5.087389, 7.682024], [2.192516, 7.455363, 7.004017], [0.734143, 3.115892, 5.761838], [3.678777, 8.976485, 17.649618], [5.153173, 2.821878, 18.120784], [3.682169, 5.045655, 18.918907], [5.111371, 7.459644, 19.692153], [3.657253, 1.189697, 20.348272], [5.123597, 3.596303, 20.92995], [3.631329, 6.027697, 21.767439], [5.107648, 8.428891, 22.428499], [3.655041, 1.272463, 0.338498], [5.110942, 3.703216, 1.029685], [3.649006, 6.104202, 1.804431], [5.110062, 8.529595, 2.401049], [3.657384, 2.237737, 3.062033], [5.113993, 4.689611, 3.87816], [3.651881, 7.032332, 4.579252], [5.10969, 0.731588, 5.126492], [5.151112, 6.514486, 17.023483], [3.645646, 2.215981, 15.755366], [5.103723, 4.591603, 15.066204], [3.644855, 7.070967, 14.599404], [5.099206, 0.653004, 13.855063], [3.65271, 3.086907, 13.031257], [5.105565, 5.591267, 12.40324], [3.650893, 8.022764, 11.787779], [5.110048, 1.656174, 10.964371], [3.651087, 4.095117, 10.356828], [5.108055, 6.598013, 9.72764], [3.648622, 9.020956, 8.894807], [5.11108, 2.6134, 8.174265], [3.650737, 5.087389, 7.682024], [5.111339, 7.455809, 7.00563], [3.65089, 3.115892, 5.761838], [6.566997, 9.029399, 17.646694], [7.980821, 2.821878, 18.120784], [6.566997, 5.086663, 18.962324], [8.022623, 7.459644, 19.692153], [6.566997, 1.136371, 20.382855], [8.010397, 3.596303, 20.92995], [6.566997, 5.97003, 21.648879], [8.026345, 8.428891, 22.428499], [6.566997, 1.281349, 0.345122], [8.023051, 3.703216, 1.029685], [6.566997, 6.094365, 1.766718], [8.023931, 8.529595, 2.401049], [6.566997, 2.239689, 3.059629], [8.020001, 4.689611, 3.87816], [6.566997, 7.043917, 4.565663], [8.024303, 0.731588, 5.126492], [7.982882, 6.514486, 17.023483], [6.566997, 2.19893, 15.704129], [8.030271, 4.591603, 15.066204], [6.566997, 7.071958, 14.591144], [8.034787, 0.653004, 13.855063], [6.566997, 3.087604, 13.01446], [8.028429, 5.591267, 12.40324], [6.566997, 8.022635, 11.792023], [8.023945, 1.656174, 10.964371], [6.566997, 4.099425, 10.351055], [8.025938, 6.598013, 9.72764], [6.566997, 9.01542, 8.899313], [8.022913, 2.6134, 8.174265], [6.566997, 5.086013, 7.677702], [8.022654, 7.455809, 7.00563], [6.566997, 3.115218, 5.757103]]}}, {"cell": "clean Σ11(113) tilt boundary", "k_mesh": [4, 4, 2], "energy_eV": -1263695.1050534805, "stress_GPa": [[1.6013, 0.0228, -0.0602], [0.0228, 1.009, -0.0839], [-0.0602, -0.0839, 0.1366]], "total_site_moment_bohr_magnetons": 0.0, "start_made_by": "relaxation in the learned potential PET-OMat", "start_angstrom": {"symbols": ["Au", "Au", "Au", "Au", "Au", "Au", "Au", "Au", "Au", "Au", "Au", "Au", "Au", "Au", "Au", "Au", "Au", "Au", "Au", "Au", "Au", "Au", "Au", "Au", "Au", "Au", "Au", "Au", "Au", "Au", "Au", "Au", "Au", "Au", "Au", "Au", "Au", "Au", "Au", "Au", "Au", "Au", "Au", "Au", "Au", "Au", "Au", "Au", "Au", "Au", "Au", "Au", "Au", "Au", "Au", "Au", "Au", "Au", "Au", "Au", "Au", "Au", "Au", "Au", "Au", "Au", "Au", "Au", "Au", "Au", "Au", "Au", "Au", "Au", "Au", "Au", "Au", "Au", "Au", "Au", "Au", "Au", "Au", "Au", "Au", "Au", "Au", "Au", "Au", "Au", "Au", "Au", "Au", "Au", "Au", "Au"], "cell": [[8.748961, 0.0, -0.0], [0.0, 9.672341, 0.0], [-1.45816, 0.322411, 20.203903]], "positions": [[1.474496, 0.889188, 15.903014], [1.472455, 3.501271, 17.052538], [0.012107, 1.27836, 18.371809], [0.009896, 3.880504, 19.562474], [2.925532, 1.340649, 0.649553], [2.923322, 3.942793, 1.840217], [1.462973, 1.719882, 3.159488], [1.460933, 4.331966, 4.309012], [0.013176, 3.117841, 14.535569], [1.46879, 0.89803, 13.159774], [1.469209, 3.515287, 12.022887], [0.009664, 1.307419, 10.686783], [2.925765, 3.913735, 9.525243], [1.46622, 1.705866, 8.18914], [1.466639, 4.323123, 7.052253], [2.922253, 2.103312, 5.676458], [2.932656, 5.725358, 15.903014], [2.930615, 8.337442, 17.052538], [1.470267, 6.114531, 18.371809], [1.468057, 8.716675, 19.562474], [4.383692, 6.17682, 0.649553], [4.381482, 8.778964, 1.840217], [2.921134, 6.556053, 3.159488], [2.919093, 9.168136, 4.309012], [1.471336, 7.954012, 14.535569], [2.92695, 5.734201, 13.159774], [2.927369, 8.351458, 12.022887], [1.467824, 6.143589, 10.686783], [4.383925, 8.749905, 9.525243], [2.92438, 6.542037, 8.18914], [2.924799, 9.159294, 7.052253], [4.380413, 6.939483, 5.676458], [4.390816, 0.889188, 15.903014], [4.388776, 3.501271, 17.052538], [2.928428, 1.27836, 18.371809], [2.926217, 3.880504, 19.562474], [5.841853, 1.340649, 0.649553], [5.839642, 3.942793, 1.840217], [4.379294, 1.719882, 3.159488], [4.377253, 4.331966, 4.309012], [2.929496, 3.117841, 14.535569], [4.38511, 0.89803, 13.159774], [4.385529, 3.515287, 12.022887], [2.925984, 1.307419, 10.686783], [5.842086, 3.913735, 9.525243], [4.382541, 1.705866, 8.18914], [4.382959, 4.323123, 7.052253], [5.838574, 2.103312, 5.676458], [5.848977, 5.725358, 15.903014], [5.846936, 8.337442, 17.052538], [4.386588, 6.114531, 18.371809], [4.384377, 8.716675, 19.562474], [7.300013, 6.17682, 0.649553], [7.297802, 8.778964, 1.840217], [5.837454, 6.556053, 3.159488], [5.835413, 9.168136, 4.309012], [4.387656, 7.954012, 14.535569], [5.84327, 5.734201, 13.159774], [5.843689, 8.351458, 12.022887], [4.384144, 6.143589, 10.686783], [7.300246, 8.749905, 9.525243], [5.840701, 6.542037, 8.18914], [5.84112, 9.159294, 7.052253], [7.296734, 6.939483, 5.676458], [7.307137, 0.889188, 15.903014], [7.305096, 3.501271, 17.052538], [5.844748, 1.27836, 18.371809], [5.842537, 3.880504, 19.562474], [0.009212, 1.340649, 0.649553], [0.007001, 3.942793, 1.840217], [7.295614, 1.719882, 3.159488], [7.293574, 4.331966, 4.309012], [5.845817, 3.117841, 14.535569], [7.301431, 0.89803, 13.159774], [7.30185, 3.515287, 12.022887], [5.842305, 1.307419, 10.686783], [0.009445, 3.913735, 9.525243], [7.298861, 1.705866, 8.18914], [7.29928, 4.323123, 7.052253], [0.005933, 2.103312, 5.676458], [0.016336, 5.725358, 15.903014], [0.014295, 8.337442, 17.052538], [7.302908, 6.114531, 18.371809], [7.300698, 8.716675, 19.562474], [1.467372, 6.17682, 0.649553], [1.465161, 8.778964, 1.840217], [0.004813, 6.556053, 3.159488], [0.002772, 9.168136, 4.309012], [7.303977, 7.954012, 14.535569], [0.010629, 5.734201, 13.159774], [0.011048, 8.351458, 12.022887], [7.300465, 6.143589, 10.686783], [1.467605, 8.749905, 9.525243], [0.00806, 6.542037, 8.18914], [0.008479, 9.159294, 7.052253], [1.464093, 6.939483, 5.676458]]}, "relaxed_by_dft_angstrom": {"symbols": ["Au", "Au", "Au", "Au", "Au", "Au", "Au", "Au", "Au", "Au", "Au", "Au", "Au", "Au", "Au", "Au", "Au", "Au", "Au", "Au", "Au", "Au", "Au", "Au", "Au", "Au", "Au", "Au", "Au", "Au", "Au", "Au", "Au", "Au", "Au", "Au", "Au", "Au", "Au", "Au", "Au", "Au", "Au", "Au", "Au", "Au", "Au", "Au", "Au", "Au", "Au", "Au", "Au", "Au", "Au", "Au", "Au", "Au", "Au", "Au", "Au", "Au", "Au", "Au", "Au", "Au", "Au", "Au", "Au", "Au", "Au", "Au", "Au", "Au", "Au", "Au", "Au", "Au", "Au", "Au", "Au", "Au", "Au", "Au", "Au", "Au", "Au", "Au", "Au", "Au", "Au", "Au", "Au", "Au", "Au", "Au"], "cell": [[8.748961, 0.0, 0.0], [0.0, 9.672341, 0.0], [-1.45816, 0.322411, 20.203903]], "positions": [[1.462733, 0.82337, 15.901835], [1.465332, 3.448402, 17.048125], [0.008065, 1.247848, 18.374719], [0.009498, 3.867455, 19.557189], [2.92593, 1.353698, 0.654838], [2.927363, 3.973306, 1.837307], [1.470097, 1.772751, 3.163901], [1.472696, 4.397784, 4.310191], [0.010022, 3.039723, 14.536268], [1.473554, 0.843399, 13.15572], [1.470501, 3.47619, 12.028495], [0.010741, 1.298794, 10.679949], [2.924688, 3.92236, 9.532078], [1.464928, 1.744964, 8.183531], [1.461875, 4.377754, 7.056307], [2.925407, 2.181431, 5.675758], [2.920893, 5.65954, 15.901835], [2.923492, 8.284573, 17.048125], [1.466226, 6.084018, 18.374719], [1.467659, 8.703626, 19.557189], [4.384091, 6.189869, 0.654838], [4.385524, 8.809476, 1.837307], [2.928257, 6.608922, 3.163901], [2.930856, 9.233954, 4.310191], [1.468182, 7.875893, 14.536268], [2.931714, 5.67957, 13.15572], [2.928662, 8.31236, 12.028495], [1.468901, 6.134964, 10.679949], [4.382848, 8.75853, 9.532078], [2.923088, 6.581134, 8.183531], [2.920035, 9.213925, 7.056307], [4.383567, 7.017601, 5.675758], [4.379053, 0.82337, 15.901835], [4.381652, 3.448402, 17.048125], [2.924386, 1.247848, 18.374719], [2.925819, 3.867455, 19.557189], [5.842251, 1.353698, 0.654838], [5.843684, 3.973306, 1.837307], [4.386417, 1.772751, 3.163901], [4.389017, 4.397784, 4.310191], [2.926343, 3.039723, 14.536268], [4.389874, 0.843399, 13.15572], [4.386822, 3.47619, 12.028495], [2.927061, 1.298794, 10.679949], [5.841008, 3.92236, 9.532078], [4.381248, 1.744964, 8.183531], [4.378195, 4.377754, 7.056307], [5.841727, 2.181431, 5.675758], [5.837213, 5.65954, 15.901835], [5.839812, 8.284573, 17.048125], [4.382546, 6.084018, 18.374719], [4.383979, 8.703626, 19.557189], [7.300411, 6.189869, 0.654838], [7.301844, 8.809476, 1.837307], [5.844578, 6.608922, 3.163901], [5.847177, 9.233954, 4.310191], [4.384503, 7.875893, 14.536268], [5.848035, 5.67957, 13.15572], [5.844982, 8.31236, 12.028495], [4.385221, 6.134964, 10.679949], [7.299168, 8.75853, 9.532078], [5.839408, 6.581134, 8.183531], [5.836355, 9.213925, 7.056307], [7.299887, 7.017601, 5.675758], [7.295373, 0.82337, 15.901835], [7.297973, 3.448402, 17.048125], [5.840706, 1.247848, 18.374719], [5.842139, 3.867455, 19.557189], [0.00961, 1.353698, 0.654838], [0.011043, 3.973306, 1.837307], [7.302738, 1.772751, 3.163901], [7.305337, 4.397784, 4.310191], [5.842663, 3.039723, 14.536268], [7.306195, 0.843399, 13.15572], [7.303142, 3.47619, 12.028495], [5.843382, 1.298794, 10.679949], [0.008368, 3.92236, 9.532078], [7.297568, 1.744964, 8.183531], [7.294516, 4.377754, 7.056307], [0.009086, 2.181431, 5.675758], [0.004572, 5.65954, 15.901835], [0.007172, 8.284573, 17.048125], [7.298866, 6.084018, 18.374719], [7.300299, 8.703626, 19.557189], [1.46777, 6.189869, 0.654838], [1.469203, 8.809476, 1.837307], [0.011937, 6.608922, 3.163901], [0.014536, 9.233954, 4.310191], [7.300823, 7.875893, 14.536268], [0.015394, 5.67957, 13.15572], [0.012341, 8.31236, 12.028495], [7.301542, 6.134964, 10.679949], [1.466528, 8.75853, 9.532078], [0.006767, 6.581134, 8.183531], [0.003715, 9.213925, 7.056307], [1.467247, 7.017601, 5.675758]]}}, {"cell": "Σ11(113) tilt boundary with one Ta", "site": "in place of one Au, 0.0 Å from site 2, with like sites only 2.92 Å apart, 12 neighbours at 2.82–2.94 Å and the next at 4.14", "energy_from_the_grain_eV": -0.135, "dft_version": "0.2.0", "k_mesh": [4, 4, 2], "energy_eV": -1260475.7046607146, "stress_GPa": [[1.5323, 0.0333, -0.0031], [0.0333, 1.0107, -0.0646], [-0.0031, -0.0646, 0.1833]], "total_site_moment_bohr_magnetons": 0.0, "start_made_by": "relaxation in the learned potential PET-OMat", "start_angstrom": {"symbols": ["Au", "Au", "Au", "Au", "Au", "Au", "Au", "Au", "Au", "Au", "Au", "Au", "Au", "Au", "Au", "Au", "Au", "Au", "Au", "Au", "Au", "Au", "Au", "Au", "Au", "Au", "Au", "Au", "Au", "Au", "Au", "Au", "Au", "Au", "Au", "Au", "Au", "Au", "Au", "Au", "Au", "Au", "Au", "Au", "Au", "Au", "Au", "Au", "Au", "Au", "Au", "Au", "Au", "Au", "Au", "Au", "Au", "Au", "Ta", "Au", "Au", "Au", "Au", "Au", "Au", "Au", "Au", "Au", "Au", "Au", "Au", "Au", "Au", "Au", "Au", "Au", "Au", "Au", "Au", "Au", "Au", "Au", "Au", "Au", "Au", "Au", "Au", "Au", "Au", "Au", "Au", "Au", "Au", "Au", "Au", "Au"], "cell": [[8.748961, 0.0, 0.0], [0.0, 9.672341, 0.0], [-1.45816, 0.322411, 20.203903]], "positions": [[1.461641, 0.788169, 15.888434], [1.462325, 3.42152, 17.059418], [0.00842, 1.236262, 18.373476], [0.005041, 3.864169, 19.563774], [2.923933, 1.361108, 0.655525], [2.926392, 3.987848, 1.841426], [1.468386, 1.794281, 3.166367], [1.473646, 4.423455, 4.31613], [0.009352, 2.986029, 14.544902], [1.475919, 0.787377, 13.133216], [1.474525, 3.443395, 12.030284], [0.036418, 1.349264, 10.658777], [2.935957, 3.976369, 9.54004], [1.472243, 1.780491, 8.162868], [1.464562, 4.424948, 7.064806], [2.928012, 2.210433, 5.679514], [2.913804, 5.639016, 15.92139], [2.923166, 8.263896, 17.044234], [1.465346, 6.073086, 18.392934], [1.469846, 8.706979, 19.565379], [4.385941, 6.200006, 0.659541], [4.385997, 8.825766, 1.847647], [2.928253, 6.630882, 3.168062], [2.922069, 9.260396, 4.315603], [1.467089, 7.82438, 14.530719], [2.90997, 5.606259, 13.180495], [2.976988, 8.276394, 12.031481], [1.472733, 6.1542, 10.702137], [4.407097, 8.778841, 9.578555], [2.933109, 6.619191, 8.206021], [2.929909, 9.241324, 7.069235], [4.376775, 7.046288, 5.674929], [4.371751, 0.797987, 15.902254], [4.378174, 3.430553, 17.046664], [2.923776, 1.236771, 18.373064], [2.928268, 3.863896, 19.564032], [5.84178, 1.361689, 0.657916], [5.844805, 3.988205, 1.841514], [4.384599, 1.793777, 3.168574], [4.390145, 4.421981, 4.314429], [2.926077, 2.986363, 14.543277], [4.4151, 0.77271, 13.137452], [4.401023, 3.456229, 12.047947], [2.912396, 1.349039, 10.659399], [5.846695, 3.940509, 9.547658], [4.391007, 1.773715, 8.195626], [4.373825, 4.400124, 7.062858], [5.84211, 2.210668, 5.683709], [5.83165, 5.644222, 15.904132], [5.839253, 8.271291, 17.04772], [4.381617, 6.078728, 18.374535], [4.38349, 8.705348, 19.559205], [7.300148, 6.200411, 0.654816], [7.299538, 8.825796, 1.844678], [5.845825, 6.631874, 3.166868], [5.84323, 9.258703, 4.322013], [4.41317, 7.865173, 14.48113], [5.850265, 5.715512, 13.157861], [5.848095, 8.303502, 12.013949], [4.420917, 6.175794, 10.71742], [7.284912, 8.778655, 9.579493], [5.841641, 6.592308, 8.143823], [5.844361, 9.243406, 7.07024], [7.307973, 7.046735, 5.675975], [7.300584, 0.797606, 15.903233], [7.294755, 3.42984, 17.04715], [5.839941, 1.243538, 18.372379], [5.841798, 3.870019, 19.558554], [0.004735, 1.36249, 0.657038], [0.009995, 3.988834, 1.843587], [7.300704, 1.79451, 3.172536], [7.304227, 4.423538, 4.315415], [5.841303, 3.015198, 14.541966], [7.285892, 0.773638, 13.138619], [7.297857, 3.458192, 12.049682], [5.849367, 1.271023, 10.710534], [0.007432, 3.97608, 9.539986], [7.30167, 1.774012, 8.194924], [7.30374, 4.400572, 7.063159], [0.010352, 2.211598, 5.681554], [-0.001299, 5.639515, 15.922238], [0.007251, 8.263812, 17.046232], [7.298251, 6.078303, 18.376038], [7.29965, 8.705827, 19.558252], [1.465153, 6.200664, 0.661642], [1.464794, 8.825413, 1.840766], [0.012356, 6.632834, 3.17006], [0.01215, 9.262251, 4.319299], [7.270968, 7.864674, 14.481011], [0.045829, 5.607148, 13.181417], [-0.030973, 8.277297, 12.032531], [7.273571, 6.176283, 10.719047], [1.472205, 8.788452, 9.550148], [0.001775, 6.618375, 8.207955], [0.010086, 9.24025, 7.072172], [1.467697, 7.050111, 5.689361]]}, "relaxed_by_dft_angstrom": {"symbols": ["Au", "Au", "Au", "Au", "Au", "Au", "Au", "Au", "Au", "Au", "Au", "Au", "Au", "Au", "Au", "Au", "Au", "Au", "Au", "Au", "Au", "Au", "Au", "Au", "Au", "Au", "Au", "Au", "Au", "Au", "Au", "Au", "Au", "Au", "Au", "Au", "Au", "Au", "Au", "Au", "Au", "Au", "Au", "Au", "Au", "Au", "Au", "Au", "Au", "Au", "Au", "Au", "Au", "Au", "Au", "Au", "Au", "Au", "Ta", "Au", "Au", "Au", "Au", "Au", "Au", "Au", "Au", "Au", "Au", "Au", "Au", "Au", "Au", "Au", "Au", "Au", "Au", "Au", "Au", "Au", "Au", "Au", "Au", "Au", "Au", "Au", "Au", "Au", "Au", "Au", "Au", "Au", "Au", "Au", "Au", "Au"], "cell": [[8.748961, 0.0, 0.0], [0.0, 9.672341, 0.0], [-1.45816, 0.322411, 20.203903]], "positions": [[1.464653, 0.800354, 15.900001], [1.465303, 3.428348, 17.053948], [0.005768, 1.236193, 18.374321], [0.004372, 3.86055, 19.563072], [2.923063, 1.357866, 0.656666], [2.92292, 3.984266, 1.847937], [1.467494, 1.794842, 3.172748], [1.469241, 4.434677, 4.319734], [0.016425, 3.010528, 14.536518], [1.476121, 0.807939, 13.145693], [1.473776, 3.450729, 12.02611], [0.033774, 1.330272, 10.668947], [2.934795, 3.952427, 9.53862], [1.470447, 1.758626, 8.16727], [1.468798, 4.408145, 7.06716], [2.929461, 2.203692, 5.67911], [2.919391, 5.649194, 15.918273], [2.925705, 8.266511, 17.051923], [1.462448, 6.068725, 18.391621], [1.466684, 8.702189, 19.567839], [4.382067, 6.195923, 0.658889], [4.386269, 8.824914, 1.847087], [2.925532, 6.639489, 3.166937], [2.926518, 9.265033, 4.315628], [1.467447, 7.846086, 14.542618], [2.906781, 5.628567, 13.173331], [2.966592, 8.289099, 12.02162], [1.470208, 6.141189, 10.691416], [4.412536, 8.757641, 9.572616], [2.935638, 6.600599, 8.200726], [2.937863, 9.229849, 7.072987], [4.385704, 7.045022, 5.674994], [4.375886, 0.816412, 15.911512], [4.380156, 3.43556, 17.054533], [2.923342, 1.235926, 18.3784], [2.923961, 3.861008, 19.568722], [5.844198, 1.356415, 0.654522], [5.841615, 3.98714, 1.839162], [4.385879, 1.796986, 3.164594], [4.386133, 4.429161, 4.312057], [2.925217, 3.012108, 14.53712], [4.413809, 0.78141, 13.147175], [4.397593, 3.461095, 12.042226], [2.912508, 1.327466, 10.666461], [5.845274, 3.926181, 9.54383], [4.385812, 1.766659, 8.19747], [4.377932, 4.3916, 7.061175], [5.84459, 2.216282, 5.678122], [5.836774, 5.643187, 15.902501], [5.834927, 8.267501, 17.0426], [4.37902, 6.073066, 18.375222], [4.383967, 8.694955, 19.561401], [7.301793, 6.189377, 0.655629], [7.302318, 8.822203, 1.839031], [5.845234, 6.634746, 3.162854], [5.847627, 9.262169, 4.316527], [4.408593, 7.886492, 14.481297], [5.85218, 5.72881, 13.158354], [5.845596, 8.306141, 12.02135], [4.415016, 6.161838, 10.718848], [7.290151, 8.764763, 9.58258], [5.843795, 6.587604, 8.143965], [5.845975, 9.250726, 7.072204], [7.304948, 7.046158, 5.677953], [7.299883, 0.81508, 15.909678], [7.299677, 3.436526, 17.044688], [5.840634, 1.240749, 18.378159], [5.843124, 3.867517, 19.560325], [0.00797, 1.357216, 0.657594], [0.012383, 3.985846, 1.846008], [7.300362, 1.80131, 3.164485], [7.301297, 4.428281, 4.314828], [5.842101, 3.023677, 14.533281], [7.283744, 0.784608, 13.142589], [7.293423, 3.461112, 12.045526], [5.843284, 1.265457, 10.711852], [0.003874, 3.952658, 9.542613], [7.302738, 1.765947, 8.200378], [7.308802, 4.39115, 7.061787], [0.012549, 2.206294, 5.680468], [0.005549, 5.651311, 15.912609], [0.003549, 8.266651, 17.051379], [7.299602, 6.075087, 18.372184], [7.295964, 8.6961, 19.552808], [1.465458, 6.195706, 0.660978], [1.464704, 8.824389, 1.837736], [0.010776, 6.637269, 3.169668], [0.008306, 9.265904, 4.316979], [7.265022, 7.894368, 14.491746], [0.041419, 5.627566, 13.169026], [-0.023501, 8.287039, 12.03821], [7.274157, 6.167799, 10.712317], [1.47173, 8.769763, 9.544156], [0.005048, 6.599687, 8.199015], [0.006392, 9.231994, 7.075811], [1.470662, 7.060903, 5.691392]]}}, {"cell": "Σ11(113) tilt boundary with one Ta", "site": "in place of one Au, 0.0 Å from site 4, with like sites only 2.86 Å apart, 12 neighbours at 2.84–2.92 Å and the next at 4.08", "energy_from_the_grain_eV": -0.048, "dft_version": "0.2.0", "k_mesh": [4, 4, 2], "energy_eV": -1260475.6176973314, "stress_GPa": [[1.5136, 0.0343, -0.0072], [0.0343, 1.0695, -0.0491], [-0.0072, -0.0491, 0.1745]], "total_site_moment_bohr_magnetons": 0.0, "start_made_by": "relaxation in the learned potential PET-OMat", "start_angstrom": {"symbols": ["Au", "Au", "Au", "Au", "Au", "Au", "Au", "Au", "Au", "Au", "Au", "Au", "Ta", "Au", "Au", "Au", "Au", "Au", "Au", "Au", "Au", "Au", "Au", "Au", "Au", "Au", "Au", "Au", "Au", "Au", "Au", "Au", "Au", "Au", "Au", "Au", "Au", "Au", "Au", "Au", "Au", "Au", "Au", "Au", "Au", "Au", "Au", "Au", "Au", "Au", "Au", "Au", "Au", "Au", "Au", "Au", "Au", "Au", "Au", "Au", "Au", "Au", "Au", "Au", "Au", "Au", "Au", "Au", "Au", "Au", "Au", "Au", "Au", "Au", "Au", "Au", "Au", "Au", "Au", "Au", "Au", "Au", "Au", "Au", "Au", "Au", "Au", "Au", "Au", "Au", "Au", "Au", "Au", "Au", "Au", "Au"], "cell": [[8.748961, 0.0, 0.0], [0.0, 9.672341, 0.0], [-1.45816, 0.322411, 20.203903]], "positions": [[1.459815, 0.806292, 15.89947], [1.461616, 3.43351, 17.052989], [0.011343, 1.243209, 18.379981], [0.006849, 3.870569, 19.566631], [2.924318, 1.368924, 0.657507], [2.926599, 3.996857, 1.845765], [1.461773, 1.807294, 3.161487], [1.465185, 4.441863, 4.323714], [0.013706, 3.020762, 14.52964], [1.473223, 0.823919, 13.154394], [1.502761, 3.461786, 11.976466], [-0.010945, 1.239036, 10.702047], [2.929937, 3.926401, 9.515902], [1.503784, 1.803667, 8.219055], [1.478524, 4.410493, 7.099666], [2.924034, 2.214245, 5.63378], [2.916094, 5.646567, 15.927862], [2.923861, 8.277634, 17.054164], [1.46412, 6.076512, 18.385333], [1.469342, 8.706708, 19.562359], [4.383719, 6.200629, 0.664988], [4.382191, 8.829597, 1.842625], [2.927607, 6.639416, 3.172377], [2.924638, 9.267223, 4.315667], [1.46564, 7.855678, 14.542062], [2.936505, 5.671319, 13.19946], [2.930702, 8.290806, 12.028514], [1.496852, 6.075451, 10.658122], [4.381393, 8.755038, 9.54327], [2.928686, 6.562686, 8.213125], [2.92897, 9.247969, 7.069658], [4.380826, 7.06493, 5.688658], [4.383782, 0.805267, 15.900446], [4.379292, 3.432768, 17.045499], [2.924366, 1.245635, 18.37305], [2.927336, 3.870009, 19.564338], [5.838438, 1.36782, 0.658862], [5.847109, 3.995456, 1.847309], [4.388768, 1.807568, 3.161391], [4.39282, 4.441871, 4.32609], [2.922967, 3.0175, 14.533919], [4.388402, 0.825195, 13.154806], [4.361358, 3.462837, 11.975413], [2.931009, 1.343248, 10.672849], [5.802956, 3.901334, 9.537478], [4.355611, 1.803581, 8.220859], [4.374977, 4.411435, 7.101306], [5.831205, 2.223659, 5.694366], [5.833331, 5.635911, 15.897739], [5.837034, 8.262971, 17.056595], [4.384102, 6.078982, 18.384283], [4.383853, 8.706942, 19.56534], [7.300965, 6.201358, 0.662427], [7.299614, 8.829572, 1.844633], [5.844673, 6.638285, 3.173412], [5.841194, 9.272146, 4.314324], [4.385936, 7.856444, 14.541824], [5.849212, 5.638413, 13.145883], [5.844317, 8.265557, 12.036971], [4.367607, 6.07748, 10.657651], [7.304246, 8.740347, 9.53323], [5.866676, 6.64546, 8.160847], [5.838705, 9.28213, 7.059377], [7.301628, 7.051654, 5.661323], [7.295605, 0.795369, 15.921272], [7.296039, 3.429068, 17.050799], [5.838369, 1.242357, 18.381883], [5.840719, 3.870738, 19.556641], [0.007225, 1.366552, 0.658899], [0.004565, 3.994112, 1.845782], [7.299782, 1.801208, 3.170846], [7.303207, 4.418982, 4.333205], [5.834645, 3.021295, 14.526536], [7.305772, 0.811138, 13.186633], [7.306948, 3.437347, 12.022542], [5.87433, 1.23925, 10.703255], [0.056874, 3.900432, 9.536531], [7.303442, 1.773058, 8.200166], [7.300453, 4.41538, 7.082234], [0.016856, 2.224164, 5.694336], [-0.000313, 5.635963, 15.898998], [0.009975, 8.263327, 17.056486], [7.298407, 6.076056, 18.37309], [7.300454, 8.705413, 19.562759], [1.465415, 6.20099, 0.661411], [1.46753, 8.829678, 1.84136], [0.012086, 6.638181, 3.171653], [0.009152, 9.271761, 4.314853], [7.300378, 7.842725, 14.541512], [0.023467, 5.63835, 13.147693], [0.017629, 8.26461, 12.036499], [7.30753, 6.097219, 10.665343], [1.479096, 8.754008, 9.543141], [-0.008239, 6.645003, 8.160757], [0.019184, 9.281831, 7.060216], [1.472537, 7.064207, 5.688124]]}, "relaxed_by_dft_angstrom": {"symbols": ["Au", "Au", "Au", "Au", "Au", "Au", "Au", "Au", "Au", "Au", "Au", "Au", "Ta", "Au", "Au", "Au", "Au", "Au", "Au", "Au", "Au", "Au", "Au", "Au", "Au", "Au", "Au", "Au", "Au", "Au", "Au", "Au", "Au", "Au", "Au", "Au", "Au", "Au", "Au", "Au", "Au", "Au", "Au", "Au", "Au", "Au", "Au", "Au", "Au", "Au", "Au", "Au", "Au", "Au", "Au", "Au", "Au", "Au", "Au", "Au", "Au", "Au", "Au", "Au", "Au", "Au", "Au", "Au", "Au", "Au", "Au", "Au", "Au", "Au", "Au", "Au", "Au", "Au", "Au", "Au", "Au", "Au", "Au", "Au", "Au", "Au", "Au", "Au", "Au", "Au", "Au", "Au", "Au", "Au", "Au", "Au"], "cell": [[8.748961, 0.0, 0.0], [0.0, 9.672341, 0.0], [-1.45816, 0.322411, 20.203903]], "positions": [[1.460752, 0.801345, 15.900173], [1.463355, 3.42931, 17.053995], [0.008249, 1.243609, 18.375911], [0.007854, 3.870961, 19.572179], [2.923237, 1.368732, 0.657147], [2.92809, 3.999425, 1.851904], [1.462394, 1.810326, 3.16264], [1.46541, 4.444124, 4.324364], [0.015136, 3.029976, 14.527241], [1.471407, 0.833292, 13.15103], [1.493795, 3.475216, 11.967991], [-0.00843, 1.263558, 10.696448], [2.93085, 3.931463, 9.506158], [1.495766, 1.785056, 8.221952], [1.491907, 4.386841, 7.094475], [2.927673, 2.188499, 5.636212], [2.923264, 5.638912, 15.926057], [2.92657, 8.273197, 17.054085], [1.464115, 6.075664, 18.38146], [1.465832, 8.70861, 19.558478], [4.381861, 6.205489, 0.657717], [4.381855, 8.834279, 1.84041], [2.926304, 6.644239, 3.16116], [2.925741, 9.263668, 4.319713], [1.470561, 7.856992, 14.542286], [2.931228, 5.669792, 13.20172], [2.928957, 8.301762, 12.028446], [1.496886, 6.084068, 10.670296], [4.381611, 8.751855, 9.550736], [2.929006, 6.554474, 8.214261], [2.928441, 9.222841, 7.079872], [4.384047, 7.046707, 5.686371], [4.386824, 0.802458, 15.901247], [4.378864, 3.431646, 17.046964], [2.924584, 1.242357, 18.375128], [2.92422, 3.868517, 19.566974], [5.841944, 1.368674, 0.65921], [5.842393, 3.996344, 1.847438], [4.388683, 1.808471, 3.163518], [4.387333, 4.443347, 4.331816], [2.920431, 3.006606, 14.531858], [4.388705, 0.832029, 13.153135], [4.356193, 3.478129, 11.980593], [2.931686, 1.3439, 10.671967], [5.810801, 3.914041, 9.538438], [4.359444, 1.788216, 8.217877], [4.381105, 4.391549, 7.104297], [5.840138, 2.208613, 5.691813], [5.836831, 5.636601, 15.904476], [5.839914, 8.263648, 17.051493], [4.382881, 6.080623, 18.388578], [4.385942, 8.708966, 19.566732], [7.301963, 6.197932, 0.666653], [7.297989, 8.828313, 1.849939], [5.840646, 6.641809, 3.170113], [5.837781, 9.270618, 4.319759], [4.383831, 7.85771, 14.5371], [5.845699, 5.654005, 13.155772], [5.846411, 8.285427, 12.034564], [4.366835, 6.086651, 10.668674], [7.304519, 8.751931, 9.536019], [5.867181, 6.626584, 8.169555], [5.835339, 9.25659, 7.067823], [7.302765, 7.044609, 5.665328], [7.29682, 0.803046, 15.911924], [7.298141, 3.429199, 17.058134], [5.836769, 1.243887, 18.376664], [5.837496, 3.869958, 19.558391], [0.006987, 1.363737, 0.656141], [0.006092, 3.992155, 1.842493], [7.300548, 1.798691, 3.167665], [7.302064, 4.419372, 4.321228], [5.833223, 3.028188, 14.529119], [7.305118, 0.831867, 13.173636], [7.304373, 3.461292, 12.022796], [5.866336, 1.264163, 10.697173], [0.048878, 3.914851, 9.523362], [7.301502, 1.760069, 8.193958], [7.306074, 4.396109, 7.067618], [0.018551, 2.207817, 5.691132], [0.003365, 5.636988, 15.904976], [0.007909, 8.266067, 17.055721], [7.296278, 6.077293, 18.376339], [7.295627, 8.708504, 19.565587], [1.465416, 6.204752, 0.653158], [1.469115, 8.832441, 1.842406], [0.011307, 6.641767, 3.169899], [0.013384, 9.270193, 4.317875], [7.302913, 7.857302, 14.538207], [0.018262, 5.654952, 13.154996], [0.015917, 8.286061, 12.032441], [7.307131, 6.116466, 10.671388], [1.4771, 8.749999, 9.547441], [-0.00487, 6.624599, 8.166414], [0.020053, 9.256763, 7.065415], [1.474798, 7.045849, 5.684595]]}}, {"cell": "Σ11(113) tilt boundary with one Ta", "site": "in place of one Au, 0.0 Å from site 3, with like sites only 2.92 Å apart, 12 neighbours at 2.86–2.93 Å and the next at 4.19", "energy_from_the_grain_eV": 0.082, "dft_version": "0.2.0", "k_mesh": [4, 4, 2], "energy_eV": -1260475.4884857486, "stress_GPa": [[1.5956, 0.0214, 0.0049], [0.0214, 1.039, -0.0661], [0.0049, -0.0661, 0.1339]], "total_site_moment_bohr_magnetons": 0.0, "start_made_by": "relaxation in the learned potential PET-OMat", "start_angstrom": {"symbols": ["Au", "Au", "Au", "Au", "Au", "Au", "Au", "Au", "Au", "Au", "Au", "Au", "Au", "Au", "Au", "Au", "Au", "Au", "Au", "Au", "Au", "Au", "Au", "Au", "Au", "Au", "Au", "Au", "Au", "Au", "Au", "Ta", "Au", "Au", "Au", "Au", "Au", "Au", "Au", "Au", "Au", "Au", "Au", "Au", "Au", "Au", "Au", "Au", "Au", "Au", "Au", "Au", "Au", "Au", "Au", "Au", "Au", "Au", "Au", "Au", "Au", "Au", "Au", "Au", "Au", "Au", "Au", "Au", "Au", "Au", "Au", "Au", "Au", "Au", "Au", "Au", "Au", "Au", "Au", "Au", "Au", "Au", "Au", "Au", "Au", "Au", "Au", "Au", "Au", "Au", "Au", "Au", "Au", "Au", "Au", "Au"], "cell": [[8.748961, 0.0, 0.0], [0.0, 9.672341, 0.0], [-1.45816, 0.322411, 20.203903]], "positions": [[1.469393, 0.822771, 15.910375], [1.46563, 3.450379, 17.056254], [0.010415, 1.250198, 18.37759], [0.011107, 3.874331, 19.562664], [2.922249, 1.371838, 0.656704], [2.930363, 3.989349, 1.850896], [1.474564, 1.757829, 3.163619], [1.45698, 4.357738, 4.312042], [0.008465, 3.039771, 14.545337], [1.468355, 0.847872, 13.165266], [1.471694, 3.48224, 12.035089], [0.010943, 1.295758, 10.686646], [2.926849, 3.939559, 9.52782], [1.469776, 1.73055, 8.194619], [1.443003, 4.339774, 7.066714], [2.928592, 2.190121, 5.680077], [2.917216, 5.66267, 15.90405], [2.927833, 8.285121, 17.054364], [1.469753, 6.08842, 18.387161], [1.468084, 8.710651, 19.56005], [4.387383, 6.200513, 0.671883], [4.387597, 8.842498, 1.808367], [2.948571, 6.623957, 3.21818], [2.964109, 9.222195, 4.325877], [1.468382, 7.876355, 14.539382], [2.933936, 5.687251, 13.154866], [2.924255, 8.322057, 12.034694], [1.472154, 6.145775, 10.676177], [4.384121, 8.791148, 9.570327], [2.941286, 6.596112, 8.140303], [2.953378, 9.202866, 7.053593], [4.384459, 7.092811, 5.681191], [4.383578, 0.823949, 15.905312], [4.380755, 3.450591, 17.051373], [2.928897, 1.25408, 18.380824], [2.927747, 3.876933, 19.564437], [5.848213, 1.370881, 0.656442], [5.84482, 3.988535, 1.851485], [4.385342, 1.811646, 3.170184], [4.390362, 4.478019, 4.341789], [2.92369, 3.045692, 14.540789], [4.38637, 0.85495, 13.157919], [4.386936, 3.486432, 12.029709], [2.922248, 1.31844, 10.686235], [5.841927, 3.940164, 9.527151], [4.381818, 1.786167, 8.184034], [4.379079, 4.455611, 7.031264], [5.835136, 2.193145, 5.677933], [5.831281, 5.658992, 15.899228], [5.84284, 8.280541, 17.055878], [4.383793, 6.087848, 18.381013], [4.392691, 8.709136, 19.560745], [7.29973, 6.197254, 0.672118], [7.301134, 8.805402, 1.85113], [5.829031, 6.624293, 3.219026], [5.815499, 9.223967, 4.322844], [4.385202, 7.882787, 14.538702], [5.84812, 5.687403, 13.151005], [5.84817, 8.321404, 12.034627], [4.385673, 6.147442, 10.67218], [7.296613, 8.757377, 9.526592], [5.822139, 6.598177, 8.139326], [5.804847, 9.204585, 7.050644], [7.238175, 6.991665, 5.679467], [7.299803, 0.818492, 15.907156], [7.295648, 3.447796, 17.051334], [5.845686, 1.249142, 18.376299], [5.841739, 3.873055, 19.561064], [0.010978, 1.350067, 0.6577], [0.0123, 3.977761, 1.827908], [7.29898, 1.757639, 3.162323], [7.327047, 4.358987, 4.312311], [5.840469, 3.044116, 14.538213], [7.30363, 0.847004, 13.163424], [7.302701, 3.482254, 12.034092], [5.848557, 1.318361, 10.684821], [0.009743, 3.929386, 9.555499], [7.294428, 1.730984, 8.193152], [7.313767, 4.341336, 7.066761], [0.007463, 2.134996, 5.681419], [0.004939, 5.657746, 15.912047], [0.011508, 8.281126, 17.054984], [7.298047, 6.082714, 18.378965], [7.305173, 8.70158, 19.567183], [1.472527, 6.198492, 0.672092], [1.47566, 8.806649, 1.852585], [0.014976, 6.594271, 3.1941], [0.014759, 9.21499, 4.315749], [7.300961, 7.872855, 14.541362], [0.015687, 5.679502, 13.162851], [0.011797, 8.312915, 12.030523], [7.301329, 6.147217, 10.673409], [1.470287, 8.75654, 9.528226], [0.008197, 6.568703, 8.164463], [0.004489, 9.196316, 7.059841], [1.530262, 6.988613, 5.680592]]}, "relaxed_by_dft_angstrom": {"symbols": ["Au", "Au", "Au", "Au", "Au", "Au", "Au", "Au", "Au", "Au", "Au", "Au", "Au", "Au", "Au", "Au", "Au", "Au", "Au", "Au", "Au", "Au", "Au", "Au", "Au", "Au", "Au", "Au", "Au", "Au", "Au", "Ta", "Au", "Au", "Au", "Au", "Au", "Au", "Au", "Au", "Au", "Au", "Au", "Au", "Au", "Au", "Au", "Au", "Au", "Au", "Au", "Au", "Au", "Au", "Au", "Au", "Au", "Au", "Au", "Au", "Au", "Au", "Au", "Au", "Au", "Au", "Au", "Au", "Au", "Au", "Au", "Au", "Au", "Au", "Au", "Au", "Au", "Au", "Au", "Au", "Au", "Au", "Au", "Au", "Au", "Au", "Au", "Au", "Au", "Au", "Au", "Au", "Au", "Au", "Au", "Au"], "cell": [[8.748961, 0.0, 0.0], [0.0, 9.672341, 0.0], [-1.45816, 0.322411, 20.203903]], "positions": [[1.468617, 0.827101, 15.909049], [1.464271, 3.447324, 17.059092], [0.006878, 1.246716, 18.385886], [0.008714, 3.875776, 19.563795], [2.923365, 1.364079, 0.664088], [2.92915, 3.981267, 1.849479], [1.475992, 1.76889, 3.169061], [1.452857, 4.379959, 4.310221], [0.010022, 3.047462, 14.544181], [1.463454, 0.845847, 13.158881], [1.468761, 3.484295, 12.034138], [0.01088, 1.304165, 10.67806], [2.925438, 3.927133, 9.529306], [1.474982, 1.740395, 8.186481], [1.443914, 4.358481, 7.064745], [2.931141, 2.195862, 5.677825], [2.921713, 5.655985, 15.910888], [2.927208, 8.282368, 17.05339], [1.46823, 6.08795, 18.385923], [1.468326, 8.706813, 19.565986], [4.391514, 6.184665, 0.664263], [4.387287, 8.829588, 1.814292], [2.955152, 6.627814, 3.19856], [2.960927, 9.216677, 4.32893], [1.468399, 7.885663, 14.541692], [2.928288, 5.68519, 13.161568], [2.924902, 8.317182, 12.032706], [1.475176, 6.149987, 10.677916], [4.381664, 8.776963, 9.565961], [2.938474, 6.597735, 8.148157], [2.955035, 9.195742, 7.049387], [4.381901, 7.043446, 5.681396], [4.384675, 0.825468, 15.907987], [4.385189, 3.443856, 17.059683], [2.923074, 1.246635, 18.380123], [2.925838, 3.865162, 19.561868], [5.847314, 1.362236, 0.655433], [5.847653, 3.977467, 1.848147], [4.388757, 1.802745, 3.176807], [4.391443, 4.464577, 4.336551], [2.925061, 3.038762, 14.541624], [4.386028, 0.844111, 13.160685], [4.386329, 3.476686, 12.037488], [2.922837, 1.310885, 10.689746], [5.84245, 3.92729, 9.530126], [4.382666, 1.775277, 8.179563], [4.381035, 4.441576, 7.036283], [5.84054, 2.19673, 5.681238], [5.831841, 5.657179, 15.900451], [5.841179, 8.286877, 17.05067], [4.386493, 6.085199, 18.380927], [4.386775, 8.708417, 19.560667], [7.296832, 6.202574, 0.664732], [7.302731, 8.816583, 1.846841], [5.832162, 6.62357, 3.209021], [5.815147, 9.212576, 4.32699], [4.383525, 7.877878, 14.538842], [5.851357, 5.685309, 13.153034], [5.84276, 8.316236, 12.028857], [4.380507, 6.12843, 10.680266], [7.299269, 8.766109, 9.526308], [5.816321, 6.599658, 8.158373], [5.808552, 9.197292, 7.046653], [7.244031, 6.995264, 5.689954], [7.300221, 0.825645, 15.904194], [7.298787, 3.4489, 17.054248], [5.847818, 1.246636, 18.381291], [5.845072, 3.872871, 19.562373], [0.011628, 1.357064, 0.666642], [0.011809, 3.991688, 1.827733], [7.294886, 1.76654, 3.170943], [7.330298, 4.376863, 4.313398], [5.843382, 3.042683, 14.538579], [7.304312, 0.845584, 13.154712], [7.304339, 3.481038, 12.031961], [5.844354, 1.309246, 10.683678], [0.010499, 3.941582, 9.551594], [7.294221, 1.738492, 8.188461], [7.318905, 4.357377, 7.068359], [0.01152, 2.147897, 5.6814], [0.010897, 5.661379, 15.913653], [0.010938, 8.288089, 17.052044], [7.297005, 6.08785, 18.367332], [7.302988, 8.697669, 19.564269], [1.478044, 6.200976, 0.663256], [1.470405, 8.813123, 1.851213], [0.01197, 6.61257, 3.177166], [0.011181, 9.232452, 4.314864], [7.301, 7.881702, 14.540732], [0.014343, 5.681644, 13.16644], [0.009261, 8.308239, 12.02979], [7.293714, 6.148624, 10.677861], [1.466862, 8.767915, 9.529861], [0.008341, 6.586468, 8.177916], [0.010591, 9.212924, 7.057708], [1.523694, 6.996728, 5.671113]]}}, {"cell": "clean Σ5(100) twist boundary", "k_mesh": [4, 4, 2], "energy_eV": -1316346.947718376, "stress_GPa": [[1.8846, -0.038, -0.0541], [-0.038, 1.7833, 0.018], [-0.0541, 0.018, 0.1908]], "total_site_moment_bohr_magnetons": 0.0, "start_made_by": "relaxation in the learned potential PET-OMat", "start_angstrom": {"symbols": ["Au", "Au", "Au", "Au", "Au", "Au", "Au", "Au", "Au", "Au", "Au", "Au", "Au", "Au", "Au", "Au", "Au", "Au", "Au", "Au", "Au", "Au", "Au", "Au", "Au", "Au", "Au", "Au", "Au", "Au", "Au", "Au", "Au", "Au", "Au", "Au", "Au", "Au", "Au", "Au", "Au", "Au", "Au", "Au", "Au", "Au", "Au", "Au", "Au", "Au", "Au", "Au", "Au", "Au", "Au", "Au", "Au", "Au", "Au", "Au", "Au", "Au", "Au", "Au", "Au", "Au", "Au", "Au", "Au", "Au", "Au", "Au", "Au", "Au", "Au", "Au", "Au", "Au", "Au", "Au", "Au", "Au", "Au", "Au", "Au", "Au", "Au", "Au", "Au", "Au", "Au", "Au", "Au", "Au", "Au", "Au", "Au", "Au", "Au", "Au"], "cell": [[8.748961, -2.91632, 0.0], [2.91632, 8.748961, 0.0], [1.749792, -0.583264, 21.268301]], "positions": [[10.52832, 2.248546, 17.20622], [4.685574, 2.324675, 16.860195], [4.673985, 5.31329, 17.206249], [7.675675, 2.337467, 17.205697], [10.43812, -0.601266, 17.205359], [11.928068, 3.802462, 19.191777], [6.127068, 3.735578, 19.197805], [9.05504, 0.870618, 19.289798], [3.24663, 0.924336, 19.188972], [3.276237, 3.7679, 19.193999], [0.018773, 0.001207, 0.010574], [10.527249, -0.582976, 21.277035], [10.520151, 2.338549, 21.267928], [2.93247, 2.913242, 0.02152], [2.925372, 5.834768, 0.012413], [1.524553, 1.449329, 2.097671], [10.176384, 1.483891, 2.09545], [10.205991, 4.327455, 2.100476], [4.397581, 4.381173, 1.99965], [7.325553, 1.516214, 2.091643], [2.9243, 3.003246, 4.083229], [3.014501, 5.853057, 4.08409], [5.776946, 2.914324, 4.083752], [8.778636, -0.061499, 4.0832], [8.767047, 2.927117, 4.429254], [2.695462, 1.97962, 14.71824], [10.855504, 3.252784, 14.71735], [4.333188, 4.31359, 14.71738], [6.668658, 2.67314, 14.717902], [9.053063, 0.868845, 15.063404], [4.685056, 2.32728, 12.633801], [4.145741, 6.396571, 12.731822], [9.364015, -1.114792, 12.734627], [8.74641, 2.862464, 12.725794], [11.046468, 1.177823, 12.729601], [9.642631, -3.206745, 10.644724], [9.058894, 0.871101, 10.633778], [2.635133, 2.047729, 10.646564], [10.817488, 3.204062, 10.642885], [4.393726, 4.380691, 10.655671], [8.767564, 2.924512, 8.655648], [2.406153, 4.073968, 8.559848], [4.706211, 2.389328, 8.563655], [4.088606, 6.366584, 8.554822], [9.30688, -1.14478, 8.557627], [10.757159, 3.272172, 6.571209], [4.399557, 4.382946, 6.226045], [6.783963, 2.578652, 6.571547], [9.119432, 0.938202, 6.572069], [2.597117, 1.999008, 6.572098], [4.695679, -0.667775, 17.20622], [10.518215, 5.240995, 16.860195], [7.590305, -0.519351, 17.206249], [1.843034, -0.578853, 17.205697], [7.521799, 5.231375, 17.205359], [6.095427, 0.886142, 19.191777], [9.043388, -2.097063, 19.197805], [6.138719, 6.703259, 19.289798], [9.079271, 3.840657, 19.188972], [9.108878, 6.684221, 19.193999], [5.851414, 2.917528, 0.010574], [7.610928, 5.249665, 21.277035], [4.68751, -0.577771, 21.267928], [8.765111, 5.829563, 0.02152], [5.841692, 0.002127, 0.012413], [7.357194, 4.36565, 2.097671], [4.343743, -1.432429, 2.09545], [4.37335, 1.411135, 2.100476], [7.313901, -1.451468, 1.99965], [4.409232, 7.348855, 2.091643], [8.756941, 5.919566, 4.083229], [5.930821, 0.020416, 4.08409], [11.609587, 5.830644, 4.083752], [5.862316, 5.771142, 4.0832], [2.934406, 0.010796, 4.429254], [8.528103, 4.89594, 14.71824], [5.022863, 0.336463, 14.71735], [7.249509, -1.519051, 14.71738], [9.584978, -3.159501, 14.717902], [6.136743, 6.701486, 15.063404], [10.517697, 5.2436, 12.633801], [7.062061, 0.56393, 12.731822], [6.447695, 4.717849, 12.734627], [2.913769, -0.053857, 12.725794], [5.213827, -1.738497, 12.729601], [6.72631, 2.625896, 10.644724], [6.142574, 6.703742, 10.633778], [8.467774, 4.96405, 10.646564], [4.984847, 0.287742, 10.642885], [7.310047, -1.45195, 10.655671], [2.934923, 0.008191, 8.655648], [5.322473, -1.758673, 8.559848], [10.538852, 5.305648, 8.563655], [7.004926, 0.533943, 8.554822], [6.39056, 4.687861, 8.557627], [4.924518, 0.355851, 6.571209], [7.315878, -1.449695, 6.226045], [3.867642, 8.411293, 6.571547], [6.203112, 6.770843, 6.572069], [8.429758, 4.915328, 6.572098]]}, "relaxed_by_dft_angstrom": {"symbols": ["Au", "Au", "Au", "Au", "Au", "Au", "Au", "Au", "Au", "Au", "Au", "Au", "Au", "Au", "Au", "Au", "Au", "Au", "Au", "Au", "Au", "Au", "Au", "Au", "Au", "Au", "Au", "Au", "Au", "Au", "Au", "Au", "Au", "Au", "Au", "Au", "Au", "Au", "Au", "Au", "Au", "Au", "Au", "Au", "Au", "Au", "Au", "Au", "Au", "Au", "Au", "Au", "Au", "Au", "Au", "Au", "Au", "Au", "Au", "Au", "Au", "Au", "Au", "Au", "Au", "Au", "Au", "Au", "Au", "Au", "Au", "Au", "Au", "Au", "Au", "Au", "Au", "Au", "Au", "Au", "Au", "Au", "Au", "Au", "Au", "Au", "Au", "Au", "Au", "Au", "Au", "Au", "Au", "Au", "Au", "Au", "Au", "Au", "Au", "Au"], "cell": [[8.748961, -2.91632, 0.0], [2.91632, 8.748961, 0.0], [1.749792, -0.583264, 21.268301]], "positions": [[10.526207, 2.264002, 17.208182], [4.684093, 2.327112, 16.847706], [4.674184, 5.304876, 17.207951], [7.659124, 2.337966, 17.210229], [10.451172, -0.59909, 17.207412], [11.932421, 3.810074, 19.191038], [6.125629, 3.748337, 19.205041], [9.05925, 0.8701, 19.289341], [3.245659, 0.915497, 19.188831], [3.271506, 3.769402, 19.191925], [0.018774, 0.001207, 0.010574], [10.532606, -0.584734, 21.27878], [10.524332, 2.340078, 21.271041], [2.928289, 2.911713, 0.018408], [2.920015, 5.836526, 0.010669], [1.5202, 1.441717, 2.098411], [10.181115, 1.48239, 2.097524], [10.206961, 4.336295, 2.100617], [4.393371, 4.381691, 2.000107], [7.326992, 1.503454, 2.084407], [2.926414, 2.98779, 4.081267], [3.001449, 5.850881, 4.082037], [5.793497, 2.913825, 4.07922], [8.778437, -0.053084, 4.081498], [8.768527, 2.92468, 4.441743], [2.686326, 1.989192, 14.716188], [10.850295, 3.246172, 14.715649], [4.344153, 4.324686, 14.715418], [6.682198, 2.663608, 14.71337], [9.05571, 0.869907, 15.075893], [4.681378, 2.329391, 12.634258], [4.146825, 6.405272, 12.732562], [9.359488, -1.122446, 12.734768], [8.755216, 2.871808, 12.718558], [11.051153, 1.176186, 12.731675], [9.642631, -3.206745, 10.644724], [9.061322, 0.867369, 10.63689], [2.629792, 2.049537, 10.64482], [10.822828, 3.202255, 10.644629], [4.391299, 4.384423, 10.652558], [8.771243, 2.922401, 8.655191], [2.401467, 4.075605, 8.557774], [4.697404, 2.379983, 8.570891], [4.093133, 6.374237, 8.554681], [9.305796, -1.153481, 8.556887], [10.766295, 3.262599, 6.573261], [4.396911, 4.381885, 6.213555], [6.770423, 2.588183, 6.576078], [9.108468, 0.927105, 6.574031], [2.602325, 2.005619, 6.5738], [4.693566, -0.652319, 17.208182], [10.516734, 5.243432, 16.847706], [7.590505, -0.527765, 17.207951], [1.826484, -0.578354, 17.210229], [7.534852, 5.233551, 17.207412], [6.09978, 0.893754, 19.191038], [9.041949, -2.084303, 19.205041], [6.142929, 6.702741, 19.289341], [9.0783, 3.831817, 19.188831], [9.104147, 6.685722, 19.191925], [5.851414, 2.917528, 0.010574], [7.616285, 5.247906, 21.27878], [4.691691, -0.576242, 21.271041], [8.760929, 5.828033, 0.018408], [5.836336, 0.003885, 0.010669], [7.352841, 4.358038, 2.098411], [4.348474, -1.433931, 2.097524], [4.374321, 1.419974, 2.100617], [7.309692, -1.450949, 2.000107], [4.410671, 7.336095, 2.084407], [8.759055, 5.90411, 4.081267], [5.917769, 0.018241, 4.082037], [11.626137, 5.830146, 4.07922], [5.862116, 5.779556, 4.081498], [2.935887, 0.008359, 4.441743], [8.518966, 4.905513, 14.716188], [5.017655, 0.329852, 14.715649], [7.260473, -1.507954, 14.715418], [9.598518, -3.169032, 14.71337], [6.139389, 6.702547, 15.075893], [10.514018, 5.245711, 12.634258], [7.063145, 0.572632, 12.732562], [6.443167, 4.710195, 12.734768], [2.922576, -0.044512, 12.718558], [5.218513, -1.740134, 12.731675], [6.72631, 2.625896, 10.644724], [6.145001, 6.700009, 10.63689], [8.462433, 4.965857, 10.64482], [4.990188, 0.285934, 10.644629], [7.307619, -1.448218, 10.652558], [2.938603, 0.00608, 8.655191], [5.317788, -1.757035, 8.557774], [10.530045, 5.296304, 8.570891], [7.009453, 0.541597, 8.554681], [6.389475, 4.67916, 8.556887], [4.933654, 0.346279, 6.573261], [7.313232, -1.450756, 6.213555], [3.854103, 8.420824, 6.576078], [6.192147, 6.759746, 6.574031], [8.434966, 4.92194, 6.5738]]}}, {"cell": "Σ5(100) twist boundary with one Ta", "site": "in place of one Au, 0.1 Å from site 4, with like sites only 2.85 Å apart, 12 neighbours at 2.81–2.99 Å and the next at 4.12", "energy_from_the_grain_eV": -0.235, "dft_version": "0.2.0", "k_mesh": [4, 4, 2], "energy_eV": -1313127.6472259553, "stress_GPa": [[1.8076, -0.0469, -0.0487], [-0.0469, 1.7602, 0.114], [-0.0487, 0.114, 0.3203]], "total_site_moment_bohr_magnetons": 0.0, "start_made_by": "relaxation in the learned potential PET-OMat", "start_angstrom": {"symbols": ["Au", "Au", "Au", "Au", "Au", "Au", "Au", "Au", "Au", "Au", "Au", "Au", "Au", "Au", "Au", "Au", "Au", "Au", "Au", "Au", "Au", "Au", "Au", "Au", "Au", "Au", "Au", "Au", "Au", "Au", "Au", "Ta", "Au", "Au", "Au", "Au", "Au", "Au", "Au", "Au", "Au", "Au", "Au", "Au", "Au", "Au", "Au", "Au", "Au", "Au", "Au", "Au", "Au", "Au", "Au", "Au", "Au", "Au", "Au", "Au", "Au", "Au", "Au", "Au", "Au", "Au", "Au", "Au", "Au", "Au", "Au", "Au", "Au", "Au", "Au", "Au", "Au", "Au", "Au", "Au", "Au", "Au", "Au", "Au", "Au", "Au", "Au", "Au", "Au", "Au", "Au", "Au", "Au", "Au", "Au", "Au", "Au", "Au", "Au", "Au"], "cell": [[8.748961, -2.91632, 0.0], [2.91632, 8.748961, 0.0], [1.749792, -0.583264, 21.268301]], "positions": [[10.537971, 2.227846, 17.197256], [4.678163, 2.305872, 16.85322], [4.681012, 5.240508, 17.229699], [7.668085, 2.289715, 17.209271], [10.444035, -0.652413, 17.19085], [11.930239, 3.767923, 19.19789], [6.136043, 3.703223, 19.210027], [9.063086, 0.839087, 19.290066], [3.24386, 0.871192, 19.1797], [3.265071, 3.721567, 19.193578], [0.018862, -0.02658, 0.01558], [10.534147, -0.612215, 21.277233], [10.525042, 2.314083, 21.278131], [2.932549, 2.880213, 0.016217], [2.920566, 5.806708, 0.009096], [1.521861, 1.427665, 2.103178], [10.183361, 1.462604, 2.096716], [10.206581, 4.32122, 2.104932], [4.395272, 4.370489, 2.001277], [7.330958, 1.493215, 2.093323], [2.932534, 2.976727, 4.08387], [2.99598, 5.838125, 4.081474], [5.79495, 2.916278, 4.084012], [8.786989, -0.057642, 4.095722], [8.759457, 2.933608, 4.449264], [2.719205, 2.038764, 14.700577], [10.831193, 3.28309, 14.705597], [4.320301, 4.413816, 14.672698], [6.660504, 2.735793, 14.741138], [9.049234, 0.869784, 15.084685], [4.708773, 2.30813, 12.644965], [4.10979, 6.467071, 12.747748], [9.373984, -1.0251, 12.766483], [8.692037, 2.908896, 12.728424], [11.073187, 1.275208, 12.721972], [9.664444, -3.187665, 10.703388], [9.072381, 0.917586, 10.646485], [2.643501, 2.078701, 10.676901], [10.885619, 3.255289, 10.66223], [4.391339, 4.442504, 10.72149], [8.785836, 2.95144, 8.666464], [2.40436, 4.103699, 8.578116], [4.697229, 2.406858, 8.592232], [4.094214, 6.378258, 8.487248], [9.329506, -1.125814, 8.584875], [10.750821, 3.300262, 6.562265], [4.396139, 4.390853, 6.213694], [6.759192, 2.602752, 6.592104], [9.108299, 0.951961, 6.583138], [2.616668, 2.036017, 6.594367], [4.677705, -0.71327, 17.192423], [10.503146, 5.2278, 16.849767], [7.587403, -0.569156, 17.224257], [1.801066, -0.62804, 17.213957], [7.523725, 5.183325, 17.193817], [6.096502, 0.852035, 19.190279], [9.04338, -2.11971, 19.209268], [6.143009, 6.666232, 19.285907], [9.085681, 3.796743, 19.186332], [9.09689, 6.646841, 19.194005], [5.857951, 2.895323, 0.015463], [7.620369, 5.223535, 21.279529], [4.69046, -0.602542, 21.27033], [8.76517, 5.804378, 0.024498], [5.838564, -0.021474, 0.012238], [7.355715, 4.351337, 2.108501], [4.351855, -1.443501, 2.102068], [4.379935, 1.407463, 2.09971], [7.313128, -1.457648, 2.00753], [4.412845, 7.321539, 2.084421], [8.761083, 5.908619, 4.091152], [5.919009, 0.021445, 4.09183], [11.624998, 5.818063, 4.078006], [5.859969, 5.785167, 4.087948], [2.937233, 0.018373, 4.450926], [8.499783, 4.968244, 14.695286], [5.036888, 0.345317, 14.739247], [7.276858, -1.492661, 14.717949], [9.617867, -3.16597, 14.685374], [6.042431, 6.714211, 15.016483], [10.54549, 5.239769, 12.648099], [7.065041, 0.611283, 12.741289], [6.393852, 4.820939, 12.756613], [2.930261, -0.072535, 12.749032], [5.295031, -1.692844, 12.693849], [6.72137, 2.66384, 10.643312], [6.09212, 6.725728, 10.673383], [8.467555, 4.989342, 10.657921], [4.998459, 0.305868, 10.629293], [7.344004, -1.427707, 10.652043], [2.93235, 0.022193, 8.670871], [5.310516, -1.740804, 8.579549], [10.542351, 5.324715, 8.573459], [7.022281, 0.552533, 8.557292], [6.389908, 4.703975, 8.582565], [4.938311, 0.355012, 6.587246], [7.317229, -1.437508, 6.219509], [3.856625, 8.47295, 6.579973], [6.195103, 6.782842, 6.575873], [8.417372, 4.943007, 6.587799]]}, "relaxed_by_dft_angstrom": {"symbols": ["Au", "Au", "Au", "Au", "Au", "Au", "Au", "Au", "Au", "Au", "Au", "Au", "Au", "Au", "Au", "Au", "Au", "Au", "Au", "Au", "Au", "Au", "Au", "Au", "Au", "Au", "Au", "Au", "Au", "Au", "Au", "Ta", "Au", "Au", "Au", "Au", "Au", "Au", "Au", "Au", "Au", "Au", "Au", "Au", "Au", "Au", "Au", "Au", "Au", "Au", "Au", "Au", "Au", "Au", "Au", "Au", "Au", "Au", "Au", "Au", "Au", "Au", "Au", "Au", "Au", "Au", "Au", "Au", "Au", "Au", "Au", "Au", "Au", "Au", "Au", "Au", "Au", "Au", "Au", "Au", "Au", "Au", "Au", "Au", "Au", "Au", "Au", "Au", "Au", "Au", "Au", "Au", "Au", "Au", "Au", "Au", "Au", "Au", "Au", "Au"], "cell": [[8.748961, -2.91632, 0.0], [2.91632, 8.748961, 0.0], [1.749792, -0.583264, 21.268301]], "positions": [[10.543693, 2.242232, 17.192226], [4.680871, 2.318898, 16.853115], [4.68571, 5.260878, 17.233144], [7.671567, 2.30046, 17.217118], [10.432746, -0.641544, 17.197894], [11.930544, 3.771945, 19.2065], [6.129985, 3.710683, 19.208677], [9.059926, 0.844115, 19.291036], [3.246018, 0.88038, 19.179557], [3.261691, 3.728659, 19.191414], [0.018718, -0.024699, 0.016472], [10.531745, -0.613116, 21.275004], [10.521769, 2.310174, 21.283836], [2.92936, 2.882943, 0.016885], [2.918308, 5.807997, 0.012636], [1.525341, 1.424603, 2.102936], [10.185214, 1.461147, 2.096165], [10.204859, 4.316341, 2.110434], [4.395466, 4.36605, 2.001008], [7.327952, 1.488693, 2.094314], [2.929923, 2.975363, 4.086779], [3.005167, 5.835651, 4.081794], [5.787134, 2.905564, 4.084281], [8.784702, -0.056768, 4.085874], [8.760332, 2.934202, 4.441585], [2.716715, 2.038984, 14.711468], [10.830044, 3.277124, 14.688696], [4.320807, 4.411445, 14.684548], [6.667479, 2.724898, 14.739338], [9.041507, 0.874625, 15.092348], [4.70214, 2.312554, 12.641325], [4.119766, 6.45804, 12.754513], [9.374275, -1.025623, 12.76256], [8.694456, 2.902336, 12.716637], [11.074513, 1.256466, 12.720644], [9.664202, -3.194099, 10.694953], [9.07109, 0.911974, 10.638101], [2.639807, 2.079054, 10.668313], [10.873157, 3.255962, 10.679724], [4.390493, 4.444717, 10.709686], [8.788111, 2.953462, 8.663824], [2.40037, 4.105747, 8.574881], [4.6955, 2.413755, 8.584941], [4.092746, 6.380741, 8.502267], [9.319455, -1.129757, 8.575331], [10.75266, 3.297014, 6.560618], [4.396248, 4.389098, 6.219492], [6.764137, 2.603212, 6.588953], [9.112757, 0.953067, 6.574831], [2.612462, 2.030855, 6.595427], [4.678251, -0.70787, 17.193499], [10.507411, 5.224748, 16.83947], [7.57812, -0.565073, 17.221928], [1.807479, -0.617332, 17.214577], [7.531748, 5.193371, 17.197819], [6.098715, 0.857121, 19.193217], [9.039006, -2.119797, 19.209155], [6.145211, 6.674484, 19.28973], [9.087628, 3.798369, 19.193336], [9.098028, 6.648228, 19.19525], [5.85528, 2.895574, 0.015237], [7.617365, 5.221588, 21.277319], [4.692124, -0.601097, 21.270831], [8.762498, 5.802881, 0.029949], [5.839305, -0.024959, 0.01175], [7.35252, 4.34971, 2.111601], [4.348164, -1.44794, 2.104859], [4.380486, 1.404054, 2.094695], [7.315325, -1.466108, 2.005224], [4.412355, 7.317434, 2.07947], [8.769765, 5.907293, 4.089074], [5.915917, 0.013486, 4.09183], [11.635083, 5.815938, 4.077704], [5.862779, 5.779453, 4.090843], [2.94261, 0.017238, 4.455075], [8.507215, 4.952313, 14.698346], [5.037141, 0.353855, 14.740369], [7.268076, -1.493617, 14.717026], [9.614909, -3.167689, 14.691657], [6.061752, 6.714541, 15.011581], [10.554428, 5.260377, 12.647352], [7.059293, 0.606617, 12.739156], [6.397295, 4.794689, 12.753659], [2.922105, -0.066444, 12.752899], [5.277216, -1.698394, 12.705676], [6.721491, 2.659888, 10.636446], [6.101077, 6.724514, 10.679917], [8.470136, 4.992022, 10.658958], [4.989572, 0.309212, 10.631255], [7.333597, -1.424349, 10.655447], [2.930539, 0.023077, 8.670671], [5.31398, -1.737955, 8.577928], [10.538873, 5.323338, 8.573495], [7.020271, 0.557581, 8.557277], [6.394897, 4.708167, 8.578205], [4.941817, 0.355377, 6.589904], [7.325557, -1.437578, 6.214608], [3.85865, 8.45977, 6.579712], [6.202434, 6.782101, 6.576049], [8.421146, 4.943079, 6.583199]]}}, {"cell": "Σ5(100) twist boundary with one Ta", "site": "in place of one Au, 0.1 Å from site 5, 12 neighbours at 2.84–2.89 Å and the next at 4.16", "energy_from_the_grain_eV": -0.078, "dft_version": "0.2.0", "k_mesh": [4, 4, 2], "energy_eV": -1313127.4911320952, "stress_GPa": [[1.8329, -0.0194, -0.041], [-0.0194, 1.7847, -0.0082], [-0.041, -0.0082, 0.1904]], "total_site_moment_bohr_magnetons": 0.0, "start_made_by": "relaxation in the learned potential PET-OMat", "start_angstrom": {"symbols": ["Au", "Au", "Au", "Au", "Au", "Au", "Au", "Au", "Au", "Au", "Au", "Au", "Au", "Au", "Au", "Au", "Au", "Au", "Au", "Au", "Au", "Au", "Au", "Au", "Au", "Au", "Au", "Au", "Au", "Au", "Au", "Au", "Au", "Au", "Au", "Au", "Au", "Au", "Au", "Au", "Au", "Au", "Au", "Au", "Au", "Au", "Au", "Au", "Au", "Au", "Au", "Au", "Au", "Au", "Au", "Au", "Au", "Au", "Au", "Au", "Au", "Au", "Au", "Au", "Au", "Au", "Au", "Au", "Au", "Au", "Au", "Au", "Au", "Au", "Au", "Au", "Au", "Au", "Au", "Au", "Ta", "Au", "Au", "Au", "Au", "Au", "Au", "Au", "Au", "Au", "Au", "Au", "Au", "Au", "Au", "Au", "Au", "Au", "Au", "Au"], "cell": [[8.748961, -2.91632, 0.0], [2.91632, 8.748961, 0.0], [1.749792, -0.583264, 21.268301]], "positions": [[10.552105, 2.245029, 17.201696], [4.680127, 2.326421, 16.840089], [4.696994, 5.292164, 17.216433], [7.665548, 2.322028, 17.207926], [10.461468, -0.605962, 17.215194], [11.950442, 3.796118, 19.191802], [6.142283, 3.728916, 19.214619], [9.072599, 0.863166, 19.298123], [3.260736, 0.906429, 19.193438], [3.291114, 3.757288, 19.199404], [0.033559, -0.007933, 0.016818], [10.547471, -0.59498, 21.27838], [10.543622, 2.329455, 21.277449], [2.944365, 2.898811, 0.034189], [2.940025, 5.822821, 0.012229], [1.534411, 1.431297, 2.102661], [10.195205, 1.471393, 2.104658], [10.227553, 4.324912, 2.096829], [4.413405, 4.370944, 2.009384], [7.342647, 1.486306, 2.088763], [2.942196, 2.976263, 4.085255], [3.016138, 5.843306, 4.082599], [5.806459, 2.891831, 4.086105], [8.797326, -0.059852, 4.095042], [8.77305, 2.913996, 4.451786], [2.661463, 1.980993, 14.710681], [10.801178, 3.276082, 14.692866], [4.288901, 4.354197, 14.71869], [6.672127, 2.711953, 14.721643], [9.047637, 0.873069, 15.084211], [4.666364, 2.352832, 12.641619], [4.051783, 6.479519, 12.721565], [9.291878, -1.177432, 12.723089], [8.781525, 2.968644, 12.69839], [11.007092, 1.12509, 12.743541], [9.591241, -3.195185, 10.673932], [9.044017, 0.889318, 10.651284], [2.613997, 2.046856, 10.656653], [10.796458, 3.270005, 10.676542], [4.347653, 4.412982, 10.662064], [8.771935, 2.9483, 8.667799], [2.38433, 4.093552, 8.572787], [4.684758, 2.401275, 8.586835], [4.075131, 6.395653, 8.565211], [9.311184, -1.134377, 8.575609], [10.764181, 3.249746, 6.56837], [4.387928, 4.381391, 6.219715], [6.758457, 2.621482, 6.598181], [9.084459, 0.932853, 6.591482], [2.596942, 2.013908, 6.582791], [4.7049, -0.661666, 17.203449], [10.516796, 5.238322, 16.897156], [7.598891, -0.533928, 17.215496], [1.841082, -0.580905, 17.207503], [7.539751, 5.215428, 17.21259], [6.106526, 0.880916, 19.197487], [9.057058, -2.094558, 19.208236], [6.157707, 6.695126, 19.298685], [9.093002, 3.811631, 19.186677], [9.112009, 6.673016, 19.192364], [5.86752, 2.902668, 0.014837], [7.635421, 5.231045, 21.284808], [4.70762, -0.589933, 21.274988], [8.774938, 5.814303, 0.016551], [5.848611, -0.012217, 0.014394], [7.369858, 4.338905, 2.106051], [4.362276, -1.453907, 2.102606], [4.391364, 1.40325, 2.107065], [7.325049, -1.459223, 2.002925], [4.43181, 7.321261, 2.090484], [8.781077, 5.881961, 4.078488], [5.930287, -0.003619, 4.086787], [11.642251, 5.822676, 4.074752], [5.882932, 5.758321, 4.10058], [2.954745, -0.000223, 4.441385], [8.500398, 4.94784, 14.685182], [5.020238, 0.341172, 14.71348], [7.249812, -1.493059, 14.695548], [9.564657, -3.164815, 14.701141], [6.125275, 6.711462, 15.082488], [10.490491, 5.271809, 12.669039], [7.069296, 0.672576, 12.745944], [6.343389, 4.755508, 12.748004], [2.976797, -0.047908, 12.72871], [5.272136, -1.76394, 12.708395], [6.714243, 2.677529, 10.6524], [6.127976, 6.723002, 10.648468], [8.491243, 4.998604, 10.670261], [5.000591, 0.308575, 10.651288], [7.305381, -1.46334, 10.681091], [2.936876, 0.018761, 8.662897], [5.311363, -1.732892, 8.571178], [10.529958, 5.342571, 8.480649], [7.005734, 0.562665, 8.571492], [6.380542, 4.70694, 8.57876], [4.94541, 0.372843, 6.575397], [7.315253, -1.445893, 6.208732], [3.878757, 8.421653, 6.565065], [6.200473, 6.770367, 6.584589], [8.417072, 4.928238, 6.575399]]}, "relaxed_by_dft_angstrom": {"symbols": ["Au", "Au", "Au", "Au", "Au", "Au", "Au", "Au", "Au", "Au", "Au", "Au", "Au", "Au", "Au", "Au", "Au", "Au", "Au", "Au", "Au", "Au", "Au", "Au", "Au", "Au", "Au", "Au", "Au", "Au", "Au", "Au", "Au", "Au", "Au", "Au", "Au", "Au", "Au", "Au", "Au", "Au", "Au", "Au", "Au", "Au", "Au", "Au", "Au", "Au", "Au", "Au", "Au", "Au", "Au", "Au", "Au", "Au", "Au", "Au", "Au", "Au", "Au", "Au", "Au", "Au", "Au", "Au", "Au", "Au", "Au", "Au", "Au", "Au", "Au", "Au", "Au", "Au", "Au", "Au", "Ta", "Au", "Au", "Au", "Au", "Au", "Au", "Au", "Au", "Au", "Au", "Au", "Au", "Au", "Au", "Au", "Au", "Au", "Au", "Au"], "cell": [[8.748961, -2.91632, 0.0], [2.91632, 8.748961, 0.0], [1.749792, -0.583264, 21.268301]], "positions": [[10.546829, 2.248255, 17.203686], [4.684387, 2.324806, 16.828901], [4.692229, 5.288897, 17.215659], [7.661316, 2.327076, 17.208022], [10.465052, -0.608512, 17.210261], [11.953099, 3.7946, 19.192763], [6.142467, 3.729353, 19.216516], [9.071557, 0.862222, 19.297631], [3.258358, 0.911685, 19.19603], [3.289877, 3.759209, 19.201708], [0.033718, -0.009529, 0.01904], [10.543735, -0.593388, 21.281643], [10.539943, 2.330015, 21.273956], [2.943426, 2.899421, 0.030463], [2.943346, 5.823164, 0.01606], [1.529803, 1.430022, 2.106019], [10.193347, 1.469538, 2.099518], [10.224724, 4.322565, 2.091101], [4.412029, 4.367703, 2.008513], [7.344806, 1.489486, 2.095844], [2.938193, 2.974662, 4.081394], [3.007107, 5.837053, 4.080728], [5.803216, 2.891614, 4.087017], [8.800441, -0.064166, 4.09949], [8.772164, 2.913108, 4.455368], [2.66285, 1.997339, 14.70014], [10.808759, 3.27242, 14.699058], [4.310883, 4.352692, 14.710256], [6.677602, 2.696581, 14.712402], [9.046095, 0.875823, 15.090345], [4.669163, 2.351168, 12.632447], [4.063306, 6.457754, 12.723973], [9.309126, -1.161946, 12.73165], [8.766723, 2.954477, 12.702707], [11.013998, 1.144323, 12.73324], [9.594241, -3.196612, 10.685372], [9.047489, 0.889957, 10.641188], [2.611398, 2.056475, 10.649862], [10.794552, 3.269114, 10.68287], [4.362672, 4.412027, 10.655138], [8.768202, 2.954375, 8.665825], [2.386474, 4.099245, 8.568928], [4.684373, 2.403325, 8.574235], [4.077741, 6.394163, 8.563995], [9.304917, -1.134443, 8.566481], [10.763433, 3.263754, 6.568582], [4.385097, 4.384062, 6.214561], [6.761577, 2.619962, 6.594319], [9.090123, 0.937648, 6.592355], [2.598456, 2.013145, 6.579783], [4.708242, -0.654991, 17.202187], [10.51263, 5.240318, 16.903039], [7.601338, -0.533053, 17.219297], [1.84179, -0.582156, 17.209861], [7.537378, 5.219971, 17.211841], [6.104838, 0.880948, 19.201071], [9.057432, -2.093552, 19.2083], [6.158117, 6.695713, 19.30061], [9.091055, 3.814077, 19.187855], [9.107059, 6.677274, 19.198426], [5.866268, 2.899382, 0.015952], [7.634545, 5.231005, 21.287208], [4.70014, -0.587733, 21.280143], [8.777708, 5.815559, 0.011437], [5.847407, -0.01108, 0.017339], [7.367769, 4.340507, 2.101325], [4.363653, -1.454511, 2.097237], [4.388321, 1.40228, 2.10751], [7.325858, -1.460203, 2.002609], [4.430896, 7.32178, 2.100494], [8.777198, 5.880883, 4.072873], [5.933234, -0.005047, 4.083648], [11.633028, 5.816186, 4.080242], [5.87956, 5.757406, 4.097291], [2.954604, -0.001352, 4.438272], [8.50901, 4.940669, 14.692378], [5.007165, 0.338385, 14.704375], [7.249468, -1.497219, 14.704449], [9.565566, -3.166198, 14.707718], [6.123477, 6.713002, 15.088625], [10.499191, 5.270423, 12.691018], [7.066523, 0.6485, 12.734967], [6.368892, 4.754397, 12.741788], [2.957138, -0.04842, 12.724508], [5.266115, -1.748565, 12.714445], [6.715549, 2.662978, 10.647044], [6.131796, 6.721092, 10.643923], [8.49535, 5.005148, 10.681716], [4.986367, 0.304508, 10.643935], [7.313229, -1.464291, 10.688927], [2.927649, 0.020346, 8.663849], [5.312792, -1.73274, 8.565139], [10.53031, 5.333617, 8.505936], [7.00408, 0.561804, 8.573095], [6.384948, 4.7063, 8.576307], [4.946707, 0.373686, 6.573208], [7.315683, -1.446987, 6.214194], [3.877097, 8.426648, 6.568324], [6.195869, 6.773168, 6.581901], [8.415851, 4.936242, 6.573486]]}}, {"cell": "Σ5(100) twist boundary with one Ta", "site": "in place of one Au, 0.1 Å from site 1, with like sites only 2.70 Å apart, 10 neighbours at 2.63–2.89 Å and the next at 3.86", "energy_from_the_grain_eV": 0.057, "dft_version": "0.2.0", "k_mesh": [4, 4, 2], "energy_eV": -1313127.3556176545, "stress_GPa": [[1.7538, 0.01, 0.0142], [0.01, 1.7161, -0.0792], [0.0142, -0.0792, 0.2658]], "total_site_moment_bohr_magnetons": -0.0, "start_made_by": "relaxation in the learned potential PET-OMat", "start_angstrom": {"symbols": ["Au", "Au", "Au", "Au", "Au", "Au", "Au", "Au", "Au", "Au", "Au", "Au", "Au", "Au", "Au", "Au", "Au", "Au", "Au", "Au", "Ta", "Au", "Au", "Au", "Au", "Au", "Au", "Au", "Au", "Au", "Au", "Au", "Au", "Au", "Au", "Au", "Au", "Au", "Au", "Au", "Au", "Au", "Au", "Au", "Au", "Au", "Au", "Au", "Au", "Au", "Au", "Au", "Au", "Au", "Au", "Au", "Au", "Au", "Au", "Au", "Au", "Au", "Au", "Au", "Au", "Au", "Au", "Au", "Au", "Au", "Au", "Au", "Au", "Au", "Au", "Au", "Au", "Au", "Au", "Au", "Au", "Au", "Au", "Au", "Au", "Au", "Au", "Au", "Au", "Au", "Au", "Au", "Au", "Au", "Au", "Au", "Au", "Au", "Au", "Au"], "cell": [[8.748961, -2.91632, 0.0], [2.91632, 8.748961, 0.0], [1.749792, -0.583264, 21.268301]], "positions": [[10.545654, 2.233048, 17.199314], [4.687332, 2.322082, 16.855686], [4.695587, 5.2793, 17.225248], [7.6703, 2.299891, 17.215562], [10.463291, -0.637088, 17.219294], [11.943586, 3.762032, 19.204284], [6.154141, 3.707378, 19.204087], [9.083685, 0.829042, 19.303598], [3.26777, 0.861246, 19.190753], [3.285973, 3.726024, 19.187745], [0.042842, -0.063764, 0.027877], [10.566958, -0.64679, 21.291008], [10.552281, 2.272276, 21.288696], [2.960322, 2.852863, -0.017157], [2.951313, 5.77489, 0.009269], [1.562944, 1.368014, 2.136598], [10.237737, 1.358927, 2.1422], [10.227208, 4.247518, 2.090724], [4.4222, 4.314698, 2.010481], [7.396222, 1.42647, 2.128473], [3.03249, 2.895203, 3.99047], [2.974697, 5.684801, 4.083111], [5.795156, 2.816686, 4.103075], [8.969667, -0.160449, 4.192262], [8.739892, 2.956136, 4.450491], [2.67754, 2.038317, 14.713499], [10.835863, 3.279405, 14.722519], [4.332443, 4.361778, 14.716162], [6.680181, 2.706019, 14.730147], [9.050871, 0.882322, 15.077074], [4.66574, 2.376145, 12.637329], [4.131932, 6.455852, 12.738316], [9.341338, -1.069413, 12.739685], [8.739157, 2.92042, 12.713881], [11.036744, 1.230526, 12.72674], [9.624517, -3.142618, 10.646875], [9.030798, 0.934843, 10.634894], [2.600106, 2.12083, 10.639519], [10.802527, 3.262036, 10.636751], [4.362018, 4.442371, 10.64938], [8.75255, 3.00354, 8.659044], [2.364696, 4.1555, 8.527455], [4.631812, 2.450915, 8.554759], [4.065281, 6.433913, 8.552135], [9.279769, -1.068299, 8.577316], [10.756316, 3.39508, 6.530512], [4.309576, 4.304299, 6.134397], [6.734198, 2.713078, 6.617556], [9.024557, 1.047473, 6.594638], [2.474897, 2.109668, 6.446269], [4.71852, -0.682853, 17.202052], [10.519006, 5.234585, 16.851335], [7.618844, -0.559582, 17.218969], [1.834868, -0.617478, 17.212725], [7.547195, 5.200905, 17.208059], [6.128994, 0.840302, 19.202118], [9.071415, -2.131189, 19.220599], [6.170362, 6.672297, 19.297852], [9.099615, 3.789625, 19.189589], [9.134037, 6.647255, 19.191234], [5.882782, 2.855129, 0.024325], [7.649745, 5.199163, 21.271279], [4.725287, -0.628104, 21.293079], [8.789821, 5.776783, 0.02901], [5.872472, -0.052852, 0.041785], [7.361063, 4.293828, 2.100001], [4.37889, -1.491406, 2.101531], [4.409664, 1.366928, 2.158463], [7.368622, -1.503523, 2.029931], [4.431999, 7.254021, 2.108688], [8.778234, 5.850043, 4.065383], [6.018245, -0.076149, 4.118069], [11.595172, 5.695164, 4.102899], [5.905839, 5.745557, 4.114732], [2.921166, 0.053613, 4.417398], [8.516153, 4.949183, 14.70477], [5.001411, 0.368771, 14.727354], [7.24526, -1.470866, 14.709856], [9.593525, -3.124255, 14.728903], [6.136879, 6.71464, 15.076957], [10.509996, 5.288133, 12.636018], [7.041306, 0.627643, 12.734961], [6.426305, 4.752241, 12.739869], [2.902872, 0.011427, 12.720439], [5.197264, -1.683881, 12.735531], [6.697686, 2.692104, 10.643893], [6.12036, 6.767552, 10.650329], [8.443083, 5.037424, 10.650914], [4.959807, 0.355313, 10.639534], [7.278577, -1.3864, 10.662446], [2.915131, 0.092676, 8.643339], [5.280301, -1.658057, 8.554772], [10.501136, 5.367591, 8.582476], [6.959557, 0.619489, 8.557256], [6.354555, 4.765692, 8.588598], [4.891243, 0.459531, 6.531449], [7.298284, -1.431655, 6.250753], [3.842616, 8.503941, 6.610343], [6.14934, 6.828355, 6.574349], [8.391132, 5.018689, 6.602121]]}, "relaxed_by_dft_angstrom": {"symbols": ["Au", "Au", "Au", "Au", "Au", "Au", "Au", "Au", "Au", "Au", "Au", "Au", "Au", "Au", "Au", "Au", "Au", "Au", "Au", "Au", "Ta", "Au", "Au", "Au", "Au", "Au", "Au", "Au", "Au", "Au", "Au", "Au", "Au", "Au", "Au", "Au", "Au", "Au", "Au", "Au", "Au", "Au", "Au", "Au", "Au", "Au", "Au", "Au", "Au", "Au", "Au", "Au", "Au", "Au", "Au", "Au", "Au", "Au", "Au", "Au", "Au", "Au", "Au", "Au", "Au", "Au", "Au", "Au", "Au", "Au", "Au", "Au", "Au", "Au", "Au", "Au", "Au", "Au", "Au", "Au", "Au", "Au", "Au", "Au", "Au", "Au", "Au", "Au", "Au", "Au", "Au", "Au", "Au", "Au", "Au", "Au", "Au", "Au", "Au", "Au"], "cell": [[8.748961, -2.91632, 0.0], [2.91632, 8.748961, 0.0], [1.749792, -0.583264, 21.268301]], "positions": [[10.548721, 2.232298, 17.194427], [4.695485, 2.321425, 16.863164], [4.697211, 5.278555, 17.228188], [7.677263, 2.307945, 17.215462], [10.46405, -0.638055, 17.220297], [11.942587, 3.758152, 19.199658], [6.152749, 3.703451, 19.210016], [9.080515, 0.829616, 19.293634], [3.271514, 0.861937, 19.190615], [3.286035, 3.724932, 19.19514], [0.04504, -0.06064, 0.023786], [10.557489, -0.646409, 21.277336], [10.548385, 2.271444, 21.282851], [2.957985, 2.8487, -0.002173], [2.948479, 5.775589, 0.011284], [1.569802, 1.378166, 2.134096], [10.225186, 1.366777, 2.144229], [10.224703, 4.246632, 2.089922], [4.413432, 4.315391, 2.014079], [7.374692, 1.440787, 2.113223], [3.008879, 2.917656, 4.038811], [2.988016, 5.698902, 4.089977], [5.769272, 2.84375, 4.116927], [8.939481, -0.14804, 4.166338], [8.735312, 2.951118, 4.448098], [2.685437, 2.034115, 14.720737], [10.836859, 3.28491, 14.718717], [4.328892, 4.364243, 14.719898], [6.680346, 2.708009, 14.730928], [9.054726, 0.884994, 15.071909], [4.667677, 2.382589, 12.643372], [4.130005, 6.458949, 12.736475], [9.341567, -1.066178, 12.742289], [8.733961, 2.924257, 12.714288], [11.032246, 1.231846, 12.732954], [9.62252, -3.143524, 10.646719], [9.027356, 0.932232, 10.637791], [2.603946, 2.123698, 10.648261], [10.795165, 3.262098, 10.638339], [4.365659, 4.448219, 10.657256], [8.749191, 2.996995, 8.656019], [2.365756, 4.141747, 8.547451], [4.648767, 2.452257, 8.561139], [4.061431, 6.430743, 8.559781], [9.280787, -1.084422, 8.57886], [10.742391, 3.368795, 6.544273], [4.31624, 4.332397, 6.172316], [6.754602, 2.684575, 6.611672], [9.051494, 1.021491, 6.588316], [2.507164, 2.078785, 6.483224], [4.718714, -0.685023, 17.203033], [10.519626, 5.238346, 16.849999], [7.619646, -0.5529, 17.210209], [1.840508, -0.61833, 17.210945], [7.543514, 5.201775, 17.204146], [6.132625, 0.840573, 19.199814], [9.068637, -2.140047, 19.208823], [6.169019, 6.664901, 19.296205], [9.100344, 3.796045, 19.18594], [9.137309, 6.647345, 19.186544], [5.880109, 2.857949, 0.023364], [7.644519, 5.191632, 21.276403], [4.725689, -0.633154, 21.278621], [8.789671, 5.775518, 0.020744], [5.868983, -0.046578, 0.036353], [7.371438, 4.294155, 2.104473], [4.376351, -1.492179, 2.090716], [4.390847, 1.37011, 2.169091], [7.359575, -1.501699, 2.013453], [4.43125, 7.264858, 2.095529], [8.77938, 5.866803, 4.066158], [6.015459, -0.05763, 4.108893], [11.602578, 5.706409, 4.082416], [5.907596, 5.751759, 4.106486], [2.947168, 0.053312, 4.42237], [8.517259, 4.950547, 14.702892], [5.007568, 0.370208, 14.729125], [7.245626, -1.471911, 14.706735], [9.59629, -3.120364, 14.728835], [6.135319, 6.720652, 15.072416], [10.509682, 5.293461, 12.632323], [7.037171, 0.626928, 12.732883], [6.424279, 4.758375, 12.74253], [2.901071, 0.01758, 12.721015], [5.193684, -1.680881, 12.733753], [6.697849, 2.692392, 10.642124], [6.122119, 6.77158, 10.645651], [8.439165, 5.035398, 10.650402], [4.957299, 0.358749, 10.639204], [7.273951, -1.38853, 10.662238], [2.910882, 0.092201, 8.645769], [5.282055, -1.669358, 8.556077], [10.500237, 5.363706, 8.575822], [6.970631, 0.606524, 8.558893], [6.356342, 4.761203, 8.581329], [4.913767, 0.4297, 6.548188], [7.312827, -1.435328, 6.23647], [3.836552, 8.476567, 6.59416], [6.143569, 6.823269, 6.577193], [8.388102, 5.011258, 6.589211]]}}], "run_times": ["r²SCAN equation of state in the DFT code (1 atoms): 14 s on 16 vCPUs (Intel Xeon).", "vibrations with the learned potential PET-OMat (108 atoms): 68 s on 16 vCPUs (Intel Xeon).", "search for sites, and vibrations, with the learned potential PET-OMat, 4 runs (96 to 108 atoms): 90 to 222 s each on 16 vCPUs (AMD EPYC, Intel Xeon).", "r²SCAN relaxation, 3 runs (96 to 108 atoms): 155 to 301 s each on 16 vCPUs (AMD EPYC, Intel Xeon).", "r²SCAN relaxation, 11 runs (96 to 108 atoms): 173 to 2,944 s each on 60 vCPUs (AMD EPYC, Intel Xeon).", "search for the boundary's structure with the learned potential PET-OMat, 3 runs (96 to 100 atoms): 54 to 71 s each on 16 vCPUs (AMD EPYC, Intel Xeon)."]}